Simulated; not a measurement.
{"material": "Ir in Ti at 550 K", "family": "solutes at the grain boundaries of liners, plugs and other chip metals", "design": {"metal": "Ti", "solute": "Ir", "kelvin": 550}, "subject": "A solute's segregation to high-angle grain boundaries of a metal", "method": "The DFT code: r²SCAN with PAW at 420 eV and Gaussian smearing of 0.2 eV, extrapolated to none, with spin where the host is Co, and a starting spin on solutes that may keep one. One solute lies in a crystal of 96 to 128 atoms, or at one of three high-angle boundaries in a periodic bicrystal of 80 to 112. The learned potential PET-OMat (or PET-MAD, for Ti, and for O and F in Co, Mo and W) picks up to four sites at each, and DFT relaxes them. The boundaries' widths, the harmonic vibrations and the thermal expansion come from such a potential. White and Coghlan's isotherm combines the sites. Each energy is corrected, from DFT's stress, for the strain that the cell would release if the grain could swell or the boundary widen. The boundary's stiffness is the potential's.", "check_against_measurements": {"summary": "No usable free energy of one solute was found measured in any of these metals, so the checks are on others. On fourteen pairs in Cu, Ni, Al, Pt and Nb, the change between two solutes was 0.28 eV off, against 0.46 for predicting no change, and on ten in Fe it was 0.55 against 0.35, mostly since P and S were 1.1 and 0.7 eV too strong, with nearly every large change in the right direction. The measured values were about 0.6 of ours, so the error grows with the strength. Four pairs in hcp metals were checked, which is too few for a verdict. Ca and Y in Mg (−0.37 and −0.25 eV) were near the −0.32 and −0.27 that we derived from single boundaries' profiles (Mouhib 2024, whose own value from the peak is about −0.16, and Robson 2016). Co and Cr in Zr were too strong by 1.2 and 0.5 eV, against tracer diffusion's −0.07 and 0 (Corvalán Moya 2007), and the cause is unchecked. In an as-grown Ru film, which needn't be at equilibrium, one impurity that segregates in our calculation wasn't enriched at the boundaries (Wang and co-workers). Nothing checks the deepest site or the added volume, and the clean boundaries' energies, which the reports print, failed a check against hot metals, by threefold in W and Mo.", "properties": {"free energy of segregation to the boundaries": {"bar": "unchecked", "least_change_taken_as_resolved": "0.7 eV"}}, "failed": {"a clean boundary's energy": "an error in a change of 0.60 in the logarithm, against a bar of 0.30 and 0.50 for predicting no change"}}, "limits": "Three ordered boundaries stand for a polycrystal's. The sites fill independently, so solutes neither attract nor repel one another, beyond their own images 5 to 10 Å away. Whether the solute would dissolve or precipitate isn't tested. A site is set aside if the boundary rebuilds around it and stays so without the solute. In the small cell one grain can slide about 1 Å towards a solute. Such sites are kept, and their number is rough. A solute with no preference comes out near −0.05 eV, since the sites that are counted can make several monolayers. The boundaries in Ti, hcp Co and Au include twins or other boundaries of low energy, since some that are more general rebuild in the potential. r²SCAN in the DFT code gives hcp Co a fault of −75 mJ/m², against a measured 27 (Korner 1983), and magnetises Pd, which is held nonmagnetic here. The causes are unchecked. A solute with spin starts from one state in each cell, and no lower one is sought. In test cells of non-magnetic metals, of which only Cu's had a grain boundary, other starts lowered none by more than 0.13 eV, except Co in Au (0.7 eV). At the twist boundaries of Ti and hcp Co, the k-mesh lacks some of the cell's symmetry along its long axis, which the DFT code may warn of. The effect wasn't measured.", "values": [{"property": "volume that one dissolved atom adds", "value": -5.098, "unit": "Å³"}, {"property": "free energy of segregation to the boundaries", "value": -0.538, "unit": "eV"}, {"property": "segregation energy at the deepest site that was calculated", "value": -0.675, "unit": "eV"}], "free_energy_of_segregation_eV_by_kelvin": {"400": -0.559, "500": -0.544, "600": -0.533, "700": -0.525, "800": -0.521, "900": -0.519}, "report": "Ti is hcp here, with a = 2.935 Å, c = 4.637 Å and a bulk modulus of 118 GPa.\nIn the grain, Ir (in place of one Ti, 12 neighbours at 2.58–3.24 Å and the next at 3.71) changes the volume by -5.10 Å³, or -29% of one Ti atom's. The learned potential PET-MAD relaxed that cell, and r²SCAN relaxed it further.\nThe energy to move one Ir from the grain to each site, without vibrations, so that a negative one attracts it. The learned potential PET-MAD picked and first relaxed these sites, and r²SCAN in the DFT code relaxed them further wherever its forces asked for that. A site's number names a place in that clean boundary, and is the same for every solute in this metal. Its count can take in other sites that are nearly alike.\n  Σ13(31-40) tilt, clean 0.84 J/m² at 0 K:\n    -0.67 eV, counted as 2.0 sites/nm² (in place of one Ti, 0.2 Å from site 8, 3 neighbours at 2.41–2.52 Å and the next at 2.78)\n    -0.64 eV, counted as 2.0 sites/nm² (in place of one Ti, 0.4 Å from site 1, 6 neighbours at 2.40–2.86 Å and the next at 3.04)\n    -0.60 eV, counted as 2.0 sites/nm² (in place of one Ti, 0.1 Å from site 10, 12 neighbours at 2.48–3.29 Å and the next at 3.85)\n    -0.51 eV, counted as 2.0 sites/nm² (interstitial, 12 neighbours at 2.52–3.32 Å and the next at 3.73)\n  (10-11) twin, clean 0.12 J/m² at 0 K:\n    -0.68 eV, counted as 6.4 sites/nm² (in place of one Ti, 0.6 Å from site 2, with like sites only 2.94 Å apart, 8 neighbours at 2.58–2.77 Å and the next at 3.24)\n    -0.34 eV, counted as 6.4 sites/nm² (in place of one Ti, 0.4 Å from site 5, with like sites only 2.82 Å apart, 11 neighbours at 2.59–3.28 Å and the next at 3.51)\n    -0.29 eV, counted as 6.4 sites/nm² (in place of one Ti, 0.4 Å from site 3, with like sites only 2.87 Å apart, 8 neighbours at 2.56–2.89 Å and the next at 3.07)\n  Σ7(0001) twist, clean 0.39 J/m² at 0 K:\n    -0.48 eV, counted as 11.5 sites/nm² (in place of one Ti, 0.2 Å from site 3, with like sites only 2.95 Å apart, 12 neighbours at 2.55–3.14 Å and the next at 3.86)\n    -0.41 eV, counted as 11.5 sites/nm² (in place of one Ti, 0.2 Å from site 2, with like sites only 2.93 Å apart, 12 neighbours at 2.53–3.13 Å and the next at 3.75)\n    -0.26 eV, counted as 3.8 sites/nm² (in place of one Ti, 0.8 Å from site 1, with like sites only 2.60 Å apart, 12 neighbours at 2.52–3.31 Å and the next at 3.62)\nTo the three boundaries together, at 550 K and a quarter of a monolayer, the free energy of segregation is -0.54 eV. It would be -0.56 without the vibrations and thermal expansion, which are the learned potential's, on the structures that it relaxed.", "cells": [{"cell": "clean grain", "k_mesh": [5, 5, 4], "energy_eV": -240419.26746947475, "stress_GPa": [[-0.0823, -0.0, 0.0], [-0.0, -0.0823, 0.0], [0.0, 0.0, -0.0944]], "total_site_moment_bohr_magnetons": 0.0, "start_made_by": "the ideal lattice", "start_angstrom": {"symbols": ["Ti", "Ti", "Ti", "Ti", "Ti", "Ti", "Ti", "Ti", "Ti", "Ti", "Ti", "Ti", "Ti", "Ti", "Ti", "Ti", "Ti", "Ti", "Ti", "Ti", "Ti", "Ti", "Ti", "Ti", "Ti", "Ti", "Ti", "Ti", "Ti", "Ti", "Ti", "Ti", "Ti", "Ti", "Ti", "Ti", "Ti", "Ti", "Ti", "Ti", "Ti", "Ti", "Ti", "Ti", "Ti", "Ti", "Ti", "Ti", "Ti", "Ti", "Ti", "Ti", "Ti", "Ti", "Ti", "Ti", "Ti", "Ti", "Ti", "Ti", "Ti", "Ti", "Ti", "Ti", "Ti", "Ti", "Ti", "Ti", "Ti", "Ti", "Ti", "Ti", "Ti", "Ti", "Ti", "Ti", "Ti", "Ti", "Ti", "Ti", "Ti", "Ti", "Ti", "Ti", "Ti", "Ti", "Ti", "Ti", "Ti", "Ti", "Ti", "Ti", "Ti", "Ti", "Ti", "Ti"], "cell": [[11.7404, 0.0, 0.0], [-5.8702, 10.167485, 0.0], [0.0, 0.0, 13.9107]], "positions": [[0.0, 0.0, 0.0], [0.0, 1.694581, 2.31845], [0.0, 0.0, 4.6369], [0.0, 1.694581, 6.95535], [0.0, 0.0, 9.2738], [0.0, 1.694581, 11.59225], [-1.46755, 2.541871, 0.0], [-1.46755, 4.236452, 2.31845], [-1.46755, 2.541871, 4.6369], [-1.46755, 4.236452, 6.95535], [-1.46755, 2.541871, 9.2738], [-1.46755, 4.236452, 11.59225], [-2.9351, 5.083742, 0.0], [-2.9351, 6.778323, 2.31845], [-2.9351, 5.083742, 4.6369], [-2.9351, 6.778323, 6.95535], [-2.9351, 5.083742, 9.2738], [-2.9351, 6.778323, 11.59225], [-4.40265, 7.625613, 0.0], [-4.40265, 9.320194, 2.31845], [-4.40265, 7.625613, 4.6369], [-4.40265, 9.320194, 6.95535], [-4.40265, 7.625613, 9.2738], [-4.40265, 9.320194, 11.59225], [2.9351, 0.0, 0.0], [2.9351, 1.694581, 2.31845], [2.9351, 0.0, 4.6369], [2.9351, 1.694581, 6.95535], [2.9351, 0.0, 9.2738], [2.9351, 1.694581, 11.59225], [1.46755, 2.541871, 0.0], [1.46755, 4.236452, 2.31845], [1.46755, 2.541871, 4.6369], [1.46755, 4.236452, 6.95535], [1.46755, 2.541871, 9.2738], [1.46755, 4.236452, 11.59225], [0.0, 5.083742, 0.0], [0.0, 6.778323, 2.31845], [0.0, 5.083742, 4.6369], [0.0, 6.778323, 6.95535], [0.0, 5.083742, 9.2738], [0.0, 6.778323, 11.59225], [-1.46755, 7.625613, 0.0], [-1.46755, 9.320194, 2.31845], [-1.46755, 7.625613, 4.6369], [-1.46755, 9.320194, 6.95535], [-1.46755, 7.625613, 9.2738], [-1.46755, 9.320194, 11.59225], [5.8702, 0.0, 0.0], [5.8702, 1.694581, 2.31845], [5.8702, 0.0, 4.6369], [5.8702, 1.694581, 6.95535], [5.8702, 0.0, 9.2738], [5.8702, 1.694581, 11.59225], [4.40265, 2.541871, 0.0], [4.40265, 4.236452, 2.31845], [4.40265, 2.541871, 4.6369], [4.40265, 4.236452, 6.95535], [4.40265, 2.541871, 9.2738], [4.40265, 4.236452, 11.59225], [2.9351, 5.083742, 0.0], [2.9351, 6.778323, 2.31845], [2.9351, 5.083742, 4.6369], [2.9351, 6.778323, 6.95535], [2.9351, 5.083742, 9.2738], [2.9351, 6.778323, 11.59225], [1.46755, 7.625613, 0.0], [1.46755, 9.320194, 2.31845], [1.46755, 7.625613, 4.6369], [1.46755, 9.320194, 6.95535], [1.46755, 7.625613, 9.2738], [1.46755, 9.320194, 11.59225], [8.8053, 0.0, 0.0], [8.8053, 1.694581, 2.31845], [8.8053, 0.0, 4.6369], [8.8053, 1.694581, 6.95535], [8.8053, 0.0, 9.2738], [8.8053, 1.694581, 11.59225], [7.33775, 2.541871, 0.0], [7.33775, 4.236452, 2.31845], [7.33775, 2.541871, 4.6369], [7.33775, 4.236452, 6.95535], [7.33775, 2.541871, 9.2738], [7.33775, 4.236452, 11.59225], [5.8702, 5.083742, 0.0], [5.8702, 6.778323, 2.31845], [5.8702, 5.083742, 4.6369], [5.8702, 6.778323, 6.95535], [5.8702, 5.083742, 9.2738], [5.8702, 6.778323, 11.59225], [4.40265, 7.625613, 0.0], [4.40265, 9.320194, 2.31845], [4.40265, 7.625613, 4.6369], [4.40265, 9.320194, 6.95535], [4.40265, 7.625613, 9.2738], [4.40265, 9.320194, 11.59225]]}, "relaxed_by_dft_angstrom": {"symbols": ["Ti", "Ti", "Ti", "Ti", "Ti", "Ti", "Ti", "Ti", "Ti", "Ti", "Ti", "Ti", "Ti", "Ti", "Ti", "Ti", "Ti", "Ti", "Ti", "Ti", "Ti", "Ti", "Ti", "Ti", "Ti", "Ti", "Ti", "Ti", "Ti", "Ti", "Ti", "Ti", "Ti", "Ti", "Ti", "Ti", "Ti", "Ti", "Ti", "Ti", "Ti", "Ti", "Ti", "Ti", "Ti", "Ti", "Ti", "Ti", "Ti", "Ti", "Ti", "Ti", "Ti", "Ti", "Ti", "Ti", "Ti", "Ti", "Ti", "Ti", "Ti", "Ti", "Ti", "Ti", "Ti", "Ti", "Ti", "Ti", "Ti", "Ti", "Ti", "Ti", "Ti", "Ti", "Ti", "Ti", "Ti", "Ti", "Ti", "Ti", "Ti", "Ti", "Ti", "Ti", "Ti", "Ti", "Ti", "Ti", "Ti", "Ti", "Ti", "Ti", "Ti", "Ti", "Ti", "Ti"], "cell": [[11.7404, 0.0, 0.0], [-5.8702, 10.167485, 0.0], [0.0, 0.0, 13.9107]], "positions": [[-0.0, -0.0, -0.0], [0.0, 1.694581, 2.31845], [-0.0, -0.0, 4.6369], [0.0, 1.694581, 6.95535], [-0.0, -0.0, 9.2738], [0.0, 1.694581, 11.59225], [-1.46755, 2.541871, -0.0], [-1.46755, 4.236452, 2.31845], [-1.46755, 2.541871, 4.6369], [-1.46755, 4.236452, 6.95535], [-1.46755, 2.541871, 9.2738], [-1.46755, 4.236452, 11.59225], [-2.9351, 5.083742, -0.0], [-2.9351, 6.778323, 2.31845], [-2.9351, 5.083742, 4.6369], [-2.9351, 6.778323, 6.95535], [-2.9351, 5.083742, 9.2738], [-2.9351, 6.778323, 11.59225], [-4.40265, 7.625613, -0.0], [-4.40265, 9.320194, 2.31845], [-4.40265, 7.625613, 4.6369], [-4.40265, 9.320194, 6.95535], [-4.40265, 7.625613, 9.2738], [-4.40265, 9.320194, 11.59225], [2.9351, -0.0, -0.0], [2.9351, 1.694581, 2.31845], [2.9351, -0.0, 4.6369], [2.9351, 1.694581, 6.95535], [2.9351, -0.0, 9.2738], [2.9351, 1.694581, 11.59225], [1.46755, 2.541871, -0.0], [1.46755, 4.236452, 2.31845], [1.46755, 2.541871, 4.6369], [1.46755, 4.236452, 6.95535], [1.46755, 2.541871, 9.2738], [1.46755, 4.236452, 11.59225], [-0.0, 5.083742, -0.0], [-0.0, 6.778323, 2.31845], [-0.0, 5.083742, 4.6369], [-0.0, 6.778323, 6.95535], [-0.0, 5.083742, 9.2738], [-0.0, 6.778323, 11.59225], [-1.46755, 7.625613, -0.0], [-1.46755, 9.320194, 2.31845], [-1.46755, 7.625613, 4.6369], [-1.46755, 9.320194, 6.95535], [-1.46755, 7.625613, 9.2738], [-1.46755, 9.320194, 11.59225], [5.8702, -0.0, -0.0], [5.8702, 1.694581, 2.31845], [5.8702, -0.0, 4.6369], [5.8702, 1.694581, 6.95535], [5.8702, -0.0, 9.2738], [5.8702, 1.694581, 11.59225], [4.40265, 2.541871, -0.0], [4.40265, 4.236452, 2.31845], [4.40265, 2.541871, 4.6369], [4.40265, 4.236452, 6.95535], [4.40265, 2.541871, 9.2738], [4.40265, 4.236452, 11.59225], [2.9351, 5.083742, -0.0], [2.9351, 6.778323, 2.31845], [2.9351, 5.083742, 4.6369], [2.9351, 6.778323, 6.95535], [2.9351, 5.083742, 9.2738], [2.9351, 6.778323, 11.59225], [1.46755, 7.625613, -0.0], [1.46755, 9.320194, 2.31845], [1.46755, 7.625613, 4.6369], [1.46755, 9.320194, 6.95535], [1.46755, 7.625613, 9.2738], [1.46755, 9.320194, 11.59225], [8.8053, -0.0, -0.0], [8.8053, 1.694581, 2.31845], [8.8053, -0.0, 4.6369], [8.8053, 1.694581, 6.95535], [8.8053, -0.0, 9.2738], [8.8053, 1.694581, 11.59225], [7.33775, 2.541871, -0.0], [7.33775, 4.236452, 2.31845], [7.33775, 2.541871, 4.6369], [7.33775, 4.236452, 6.95535], [7.33775, 2.541871, 9.2738], [7.33775, 4.236452, 11.59225], [5.8702, 5.083742, -0.0], [5.8702, 6.778323, 2.31845], [5.8702, 5.083742, 4.6369], [5.8702, 6.778323, 6.95535], [5.8702, 5.083742, 9.2738], [5.8702, 6.778323, 11.59225], [4.40265, 7.625613, -0.0], [4.40265, 9.320194, 2.31845], [4.40265, 7.625613, 4.6369], [4.40265, 9.320194, 6.95535], [4.40265, 7.625613, 9.2738], [4.40265, 9.320194, 11.59225]]}}, {"cell": "grain with one Ir", "site": "in place of one Ti, 12 neighbours at 2.58–3.24 Å and the next at 3.71", "energy_from_the_grain_eV": 0.0, "k_mesh": [5, 5, 4], "energy_eV": -249864.98538498633, "stress_GPa": [[0.4672, 0.3831, -0.0], [0.3831, 0.0249, -0.0], [-0.0, -0.0, 0.3311]], "total_site_moment_bohr_magnetons": 0.0, "start_made_by": "relaxation in the learned potential PET-MAD", "start_angstrom": {"symbols": ["Ir", "Ti", "Ti", "Ti", "Ti", "Ti", "Ti", "Ti", "Ti", "Ti", "Ti", "Ti", "Ti", "Ti", "Ti", "Ti", "Ti", "Ti", "Ti", "Ti", "Ti", "Ti", "Ti", "Ti", "Ti", "Ti", "Ti", "Ti", "Ti", "Ti", "Ti", "Ti", "Ti", "Ti", "Ti", "Ti", "Ti", "Ti", "Ti", "Ti", "Ti", "Ti", "Ti", "Ti", "Ti", "Ti", "Ti", "Ti", "Ti", "Ti", "Ti", "Ti", "Ti", "Ti", "Ti", "Ti", "Ti", "Ti", "Ti", "Ti", "Ti", "Ti", "Ti", "Ti", "Ti", "Ti", "Ti", "Ti", "Ti", "Ti", "Ti", "Ti", "Ti", "Ti", "Ti", "Ti", "Ti", "Ti", "Ti", "Ti", "Ti", "Ti", "Ti", "Ti", "Ti", "Ti", "Ti", "Ti", "Ti", "Ti", "Ti", "Ti", "Ti", "Ti", "Ti", "Ti"], "cell": [[11.7404, 0.0, 0.0], [-5.8702, 10.167485, 0.0], [0.0, 0.0, 13.9107]], "positions": [[0.172749, 0.103088, 0.004883], [-0.070875, 1.623291, 2.245021], [0.002867, 0.005006, 4.600951], [-0.020669, 1.690644, 6.960233], [0.002867, 0.005006, 9.319515], [-0.070875, 1.623291, 11.675446], [-1.509759, 2.591014, 0.004883], [-1.444261, 4.248631, 2.328638], [-1.464612, 2.551525, 4.632827], [-1.46726, 4.246774, 6.960233], [-1.464612, 2.551525, 9.28764], [-1.444261, 4.248631, 11.591828], [-2.915452, 5.098437, 0.004883], [-2.915811, 6.797429, 2.328638], [-2.951711, 5.077503, 4.634665], [-2.928917, 6.77844, 6.960233], [-2.951711, 5.077503, 9.285801], [-2.915811, 6.797429, 11.591828], [-4.384098, 7.569514, 0.004883], [-4.502728, 9.299487, 2.245021], [-4.395722, 7.628358, 4.632827], [-4.419296, 9.30929, 6.960233], [-4.395722, 7.628358, 9.28764], [-4.502728, 9.299487, 11.675446], [2.944462, 0.030824, 0.004883], [2.922437, 1.690621, 2.333003], [2.913092, -0.028833, 4.623738], [2.894939, 1.674745, 6.960233], [2.913092, -0.028833, 9.296728], [2.922437, 1.690621, 11.587463], [1.496023, 2.539593, 0.004883], [1.45151, 4.224795, 2.314502], [1.428674, 2.542255, 4.623738], [1.462146, 4.221434, 6.960233], [1.428674, 2.542255, 9.296728], [1.45151, 4.224795, 11.605964], [0.025395, 5.098566, 0.004883], [0.040023, 6.804782, 2.301245], [0.001169, 5.109102, 4.64174], [0.015799, 6.790796, 6.960233], [0.001169, 5.109102, 9.278727], [0.040023, 6.804782, 11.619221], [-1.444917, 7.645221, 0.004883], [-1.488568, 9.317158, 2.314502], [-1.447906, 7.618973, 4.64174], [-1.48616, 9.32805, 6.960233], [-1.447906, 7.618973, 9.278727], [-1.488568, 9.317158, 11.605964], [5.900494, 0.005136, 0.004883], [5.832449, 1.701265, 2.327507], [5.864436, -0.005286, 4.631397], [5.855378, 1.690917, 6.960233], [5.864436, -0.005286, 9.289069], [5.832449, 1.701265, 11.592959], [4.378694, 2.531391, 0.004883], [4.386661, 4.205443, 2.327507], [4.364995, 2.523482, 4.650995], [4.389164, 4.230474, 6.960233], [4.364995, 2.523482, 9.269471], [4.386661, 4.205443, 11.592959], [2.951792, 5.112436, 0.004883], [2.97938, 6.790989, 2.300831], [2.924738, 5.086421, 4.631397], [2.930876, 6.771117, 6.960233], [2.924738, 5.086421, 9.289069], [2.97938, 6.790989, 11.619636], [1.564146, 7.684734, 0.004883], [1.497757, 9.357236, 2.300831], [1.490674, 7.642315, 4.626123], [1.456295, 9.325166, 6.960233], [1.490674, 7.642315, 9.294343], [1.497757, 9.357236, 11.619636], [9.013303, 0.097087, 0.004883], [8.767675, 1.733194, 2.342679], [8.801908, 0.011118, 4.645156], [8.795181, 1.706759, 6.960233], [8.801908, 0.011118, 9.27531], [8.767675, 1.733194, 11.577787], [7.333994, 2.509172, 0.004883], [7.338888, 4.24046, 2.303025], [7.309819, 2.547356, 4.647376], [7.334664, 4.238022, 6.960233], [7.309819, 2.547356, 9.27309], [7.338888, 4.24046, 11.617441], [5.837102, 5.101866, 0.004883], [5.881926, 6.731459, 2.342679], [5.858083, 5.061838, 4.647376], [5.872785, 6.768497, 6.960233], [5.858083, 5.061838, 9.27309], [5.881926, 6.731459, 11.577787], [4.587829, 7.762233, 0.004883], [4.410543, 9.328103, 2.357809], [4.407681, 7.622144, 4.645156], [4.390751, 9.316676, 6.960233], [4.407681, 7.622144, 9.27531], [4.410543, 9.328103, 11.562657]]}, "relaxed_by_dft_angstrom": {"symbols": ["Ir", "Ti", "Ti", "Ti", "Ti", "Ti", "Ti", "Ti", "Ti", "Ti", "Ti", "Ti", "Ti", "Ti", "Ti", "Ti", "Ti", "Ti", "Ti", "Ti", "Ti", "Ti", "Ti", "Ti", "Ti", "Ti", "Ti", "Ti", "Ti", "Ti", "Ti", "Ti", "Ti", "Ti", "Ti", "Ti", "Ti", "Ti", "Ti", "Ti", "Ti", "Ti", "Ti", "Ti", "Ti", "Ti", "Ti", "Ti", "Ti", "Ti", "Ti", "Ti", "Ti", "Ti", "Ti", "Ti", "Ti", "Ti", "Ti", "Ti", "Ti", "Ti", "Ti", "Ti", "Ti", "Ti", "Ti", "Ti", "Ti", "Ti", "Ti", "Ti", "Ti", "Ti", "Ti", "Ti", "Ti", "Ti", "Ti", "Ti", "Ti", "Ti", "Ti", "Ti", "Ti", "Ti", "Ti", "Ti", "Ti", "Ti", "Ti", "Ti", "Ti", "Ti", "Ti", "Ti"], "cell": [[11.7404, 0.0, 0.0], [-5.8702, 10.167485, 0.0], [0.0, 0.0, 13.9107]], "positions": [[0.40062, 0.234649, 0.004883], [-0.059439, 1.668517, 2.298572], [0.000307, 0.003528, 4.594496], [-0.002794, 1.70004, 6.960233], [0.000307, 0.003528, 9.32597], [-0.059439, 1.668517, 11.621894], [-1.528549, 2.545479, 0.004883], [-1.469367, 4.247284, 2.326985], [-1.467089, 2.552689, 4.64702], [-1.475248, 4.249765, 6.960233], [-1.467089, 2.552689, 9.273446], [-1.469367, 4.247284, 11.593481], [-2.943556, 5.082211, 0.004883], [-2.92953, 6.77636, 2.326985], [-2.958434, 5.073621, 4.632446], [-2.930322, 6.770027, 6.960233], [-2.958434, 5.073621, 9.28802], [-2.92953, 6.77636, 11.593481], [-4.432927, 7.57601, 0.004883], [-4.457844, 9.286777, 2.298572], [-4.395953, 7.62563, 4.64702], [-4.402222, 9.320072, 6.960233], [-4.395953, 7.62563, 9.273446], [-4.457844, 9.286777, 11.621894], [2.974396, 0.017133, 0.004883], [2.9131, 1.68523, 2.322376], [2.925394, -0.014846, 4.625341], [2.907145, 1.681792, 6.960233], [2.925394, -0.014846, 9.295125], [2.9131, 1.68523, 11.59809], [1.499133, 2.572363, 0.004883], [1.451892, 4.248898, 2.321644], [1.446938, 2.545915, 4.625341], [1.465118, 4.232173, 6.960233], [1.446938, 2.545915, 9.295125], [1.451892, 4.248898, 11.598822], [-0.010642, 5.073073, 0.004883], [0.015538, 6.790645, 2.30084], [-0.008094, 5.101852, 4.642473], [0.015772, 6.79078, 6.960233], [-0.008094, 5.101852, 9.277994], [0.015538, 6.790645, 11.619627], [-1.485013, 7.626759, 0.004883], [-1.467502, 9.305438, 2.321644], [-1.458816, 7.614576, 4.642473], [-1.475374, 9.325255, 6.960233], [-1.458816, 7.614576, 9.277994], [-1.467502, 9.305438, 11.598822], [5.887047, -0.011241, 0.004883], [5.834274, 1.692037, 2.324171], [5.879791, -0.002883, 4.632211], [5.854136, 1.689639, 6.960233], [5.879791, -0.002883, 9.288255], [5.834274, 1.692037, 11.596295], [4.385648, 2.535406, 0.004883], [4.379582, 4.211637, 2.324171], [4.376511, 2.530131, 4.6447], [4.387436, 4.230037, 6.960233], [4.376511, 2.530131, 9.275766], [4.379582, 4.211637, 11.596295], [2.930887, 5.108979, 0.004883], [2.964301, 6.803841, 2.303762], [2.934497, 5.098517, 4.632211], [2.937918, 6.785862, 6.960233], [2.934497, 5.098517, 9.288255], [2.964301, 6.803841, 11.616704], [1.516932, 7.657476, 0.004883], [1.501348, 9.337751, 2.303762], [1.46845, 7.629484, 4.627227], [1.472585, 9.323892, 6.960233], [1.46845, 7.629484, 9.293239], [1.501348, 9.337751, 11.616704], [8.906435, 0.077248, 0.004883], [8.76226, 1.730816, 2.357157], [8.825493, -0.004853, 4.630934], [8.79674, 1.693349, 6.960233], [8.825493, -0.004853, 9.289533], [8.76226, 1.730816, 11.563309], [7.319393, 2.520386, 0.004883], [7.317304, 4.227999, 2.309912], [7.313013, 2.542375, 4.650271], [7.333096, 4.237116, 6.960233], [7.313013, 2.542375, 9.270195], [7.317304, 4.227999, 11.610554], [5.839513, 5.083614, 0.004883], [5.877158, 6.727959, 2.357157], [5.855366, 5.067095, 4.650271], [5.861951, 6.776552, 6.960233], [5.855366, 5.067095, 9.270195], [5.877158, 6.727959, 11.563309], [4.517214, 7.679602, 0.004883], [4.466663, 9.360503, 2.275924], [4.405642, 7.650554, 4.630934], [4.409844, 9.327699, 6.960233], [4.405642, 7.650554, 9.289533], [4.466663, 9.360503, 11.644542]]}}, {"cell": "clean Σ13(31-40) tilt boundary", "k_mesh": [4, 3, 2], "energy_eV": -280478.9120762817, "stress_GPa": [[-3.136, -0.0759, -0.1435], [-0.0759, -0.3206, -0.0244], [-0.1435, -0.0244, -0.8672]], "total_site_moment_bohr_magnetons": 0.0, "start_made_by": "relaxation in the learned potential PET-MAD", "start_angstrom": {"symbols": ["Ti", "Ti", "Ti", "Ti", "Ti", "Ti", "Ti", "Ti", "Ti", "Ti", "Ti", "Ti", "Ti", "Ti", "Ti", "Ti", "Ti", "Ti", "Ti", "Ti", "Ti", "Ti", "Ti", "Ti", "Ti", "Ti", "Ti", "Ti", "Ti", "Ti", "Ti", "Ti", "Ti", "Ti", "Ti", "Ti", "Ti", "Ti", "Ti", "Ti", "Ti", "Ti", "Ti", "Ti", "Ti", "Ti", "Ti", "Ti", "Ti", "Ti", "Ti", "Ti", "Ti", "Ti", "Ti", "Ti", "Ti", "Ti", "Ti", "Ti", "Ti", "Ti", "Ti", "Ti", "Ti", "Ti", "Ti", "Ti", "Ti", "Ti", "Ti", "Ti", "Ti", "Ti", "Ti", "Ti", "Ti", "Ti", "Ti", "Ti", "Ti", "Ti", "Ti", "Ti", "Ti", "Ti", "Ti", "Ti", "Ti", "Ti", "Ti", "Ti", "Ti", "Ti", "Ti", "Ti", "Ti", "Ti", "Ti", "Ti", "Ti", "Ti", "Ti", "Ti", "Ti", "Ti", "Ti", "Ti", "Ti", "Ti", "Ti", "Ti"], "cell": [[9.2738, 0.0, 0.0], [0.0, 10.582654, 0.0], [2.086605, -4.938572, 19.524311]], "positions": [[8.28454, 0.054344, 15.128377], [10.50137, 6.194177, 14.885966], [7.538523, 2.852863, 15.818952], [10.363365, -1.494287, 15.483573], [8.005874, 5.680644, 16.382661], [10.213457, 1.228113, 16.4364], [7.984972, -2.030272, 17.153544], [10.044853, 4.093215, 16.814181], [7.900077, 0.761094, 18.014877], [10.309619, -3.689929, 17.655989], [7.80404, 3.67524, 18.53224], [10.24223, -0.876169, 18.376243], [7.956606, -4.107916, 19.294708], [10.191912, 2.090138, 19.084585], [1.199149, 3.616692, 0.462917], [3.434455, 9.814746, 0.252795], [1.148831, 6.582999, 1.17126], [3.587021, 2.03159, 1.015263], [1.081442, 9.396759, 1.891513], [3.490984, 4.945736, 1.532626], [1.346208, 1.613615, 2.733321], [3.40609, 7.737102, 2.393959], [1.177604, 4.478717, 3.111103], [3.385187, 0.026186, 3.164842], [1.027696, 7.201117, 4.06393], [3.852539, 2.853967, 3.72855], [0.889691, -0.487348, 4.661536], [3.106521, 5.652486, 4.419126], [9.22433, 2.667513, 14.161333], [3.19349, -2.632634, 14.402546], [8.777668, 5.357126, 13.477312], [1.925109, 0.89383, 13.749151], [9.54044, -2.452385, 12.815077], [2.073404, 3.833525, 13.125368], [9.078475, 0.382243, 12.218897], [2.203842, 6.518549, 12.106542], [9.113709, 3.333952, 11.418415], [2.378839, -1.214925, 11.834881], [9.151986, 6.068601, 10.530876], [2.144233, 1.670867, 11.042547], [9.231581, -1.655996, 10.125378], [2.240914, 4.457767, 10.149531], [9.150147, 1.249063, 9.397972], [2.15948, 7.362826, 9.422124], [9.246828, 4.035963, 8.504955], [2.239075, -0.361771, 9.016626], [9.012222, 6.921755, 7.712621], [2.277352, 2.372878, 8.129088], [9.187219, -0.811719, 7.44096], [2.312587, 5.324586, 7.328606], [9.317657, 1.873305, 6.422135], [1.850622, 8.159215, 6.732426], [9.465952, 4.813, 5.798351], [2.613393, 0.349703, 6.07019], [8.197571, 8.339464, 5.144956], [2.166732, 3.039317, 5.38617], [3.64764, 0.054344, 15.128377], [5.86447, 6.194177, 14.885966], [2.901623, 2.852863, 15.818952], [5.726465, -1.494287, 15.483573], [3.368974, 5.680644, 16.382661], [5.576557, 1.228113, 16.4364], [3.348072, -2.030272, 17.153544], [5.407953, 4.093215, 16.814181], [3.263177, 0.761094, 18.014877], [5.672719, -3.689929, 17.655989], [3.16714, 3.67524, 18.53224], [5.60533, -0.876169, 18.376243], [3.319706, -4.107916, 19.294708], [5.555012, 2.090138, 19.084585], [5.836049, 3.616692, 0.462917], [8.071355, 9.814746, 0.252795], [5.785731, 6.582999, 1.17126], [8.223921, 2.03159, 1.015263], [5.718342, 9.396759, 1.891513], [8.127884, 4.945736, 1.532626], [5.983108, 1.613615, 2.733321], [8.04299, 7.737102, 2.393959], [5.814504, 4.478717, 3.111103], [8.022087, 0.026186, 3.164842], [5.664596, 7.201117, 4.06393], [8.489439, 2.853967, 3.72855], [5.526591, -0.487348, 4.661536], [7.743421, 5.652486, 4.419126], [4.58743, 2.667513, 14.161333], [7.83039, -2.632634, 14.402546], [4.140768, 5.357126, 13.477312], [6.562009, 0.89383, 13.749151], [4.90354, -2.452385, 12.815077], [6.710304, 3.833525, 13.125368], [4.441575, 0.382243, 12.218897], [6.840742, 6.518549, 12.106542], [4.476809, 3.333952, 11.418415], [7.015739, -1.214925, 11.834881], [4.515086, 6.068601, 10.530876], [6.781133, 1.670867, 11.042547], [4.594681, -1.655996, 10.125378], [6.877814, 4.457767, 10.149531], [4.513247, 1.249063, 9.397972], [6.79638, 7.362826, 9.422124], [4.609928, 4.035963, 8.504955], [6.875975, -0.361771, 9.016626], [4.375322, 6.921755, 7.712621], [6.914252, 2.372878, 8.129088], [4.550319, -0.811719, 7.44096], [6.949487, 5.324586, 7.328606], [4.680757, 1.873305, 6.422135], [6.487522, 8.159215, 6.732426], [4.829052, 4.813, 5.798351], [7.250293, 0.349703, 6.07019], [3.560671, 8.339464, 5.144956], [6.803632, 3.039317, 5.38617]]}, "relaxed_by_dft_angstrom": {"symbols": ["Ti", "Ti", "Ti", "Ti", "Ti", "Ti", "Ti", "Ti", "Ti", "Ti", "Ti", "Ti", "Ti", "Ti", "Ti", "Ti", "Ti", "Ti", "Ti", "Ti", "Ti", "Ti", "Ti", "Ti", "Ti", "Ti", "Ti", "Ti", "Ti", "Ti", "Ti", "Ti", "Ti", "Ti", "Ti", "Ti", "Ti", "Ti", "Ti", "Ti", "Ti", "Ti", "Ti", "Ti", "Ti", "Ti", "Ti", "Ti", "Ti", "Ti", "Ti", "Ti", "Ti", "Ti", "Ti", "Ti", "Ti", "Ti", "Ti", "Ti", "Ti", "Ti", "Ti", "Ti", "Ti", "Ti", "Ti", "Ti", "Ti", "Ti", "Ti", "Ti", "Ti", "Ti", "Ti", "Ti", "Ti", "Ti", "Ti", "Ti", "Ti", "Ti", "Ti", "Ti", "Ti", "Ti", "Ti", "Ti", "Ti", "Ti", "Ti", "Ti", "Ti", "Ti", "Ti", "Ti", "Ti", "Ti", "Ti", "Ti", "Ti", "Ti", "Ti", "Ti", "Ti", "Ti", "Ti", "Ti", "Ti", "Ti", "Ti", "Ti"], "cell": [[9.2738, 0.0, 0.0], [0.0, 10.582654, 0.0], [2.086605, -4.938572, 19.524311]], "positions": [[8.266245, -0.003844, 15.125327], [10.488684, 6.119645, 14.911225], [7.601742, 2.863128, 15.837667], [10.343627, -1.551484, 15.533203], [7.991599, 5.681297, 16.443662], [10.244124, 1.194685, 16.413109], [7.950306, -2.040427, 17.19225], [10.093816, 4.073308, 16.882448], [7.910004, 0.767075, 17.980974], [10.285554, -3.683872, 17.661337], [7.833141, 3.657098, 18.557568], [10.222191, -0.878294, 18.394464], [7.947344, -4.088056, 19.29952], [10.214422, 2.043683, 19.083473], [1.176639, 3.663147, 0.464029], [3.443718, 9.794886, 0.247982], [1.16887, 6.585124, 1.153038], [3.55792, 2.049732, 0.989935], [1.105507, 9.390702, 1.886165], [3.481057, 4.939755, 1.566528], [1.297245, 1.633522, 2.665054], [3.440755, 7.747257, 2.355253], [1.146937, 4.512145, 3.134393], [3.399462, 0.025533, 3.103841], [1.047434, 7.258314, 4.0143], [3.789319, 2.843702, 3.709835], [0.902377, -0.412815, 4.636277], [3.124816, 5.710673, 4.422176], [9.23041, 2.62554, 14.116963], [3.206888, -2.692462, 14.452464], [8.82481, 5.311663, 13.444288], [1.936064, 0.812288, 13.72427], [9.512648, -2.419723, 12.813399], [2.11737, 3.764682, 13.100728], [9.10428, 0.410212, 12.159538], [2.169004, 6.491472, 12.125931], [9.143169, 3.333716, 11.389454], [2.366476, -1.235673, 11.780823], [9.128286, 6.096689, 10.534258], [2.159727, 1.670412, 11.020416], [9.245279, -1.649528, 10.119512], [2.241889, 4.450624, 10.15898], [9.149172, 1.256206, 9.388523], [2.145783, 7.356358, 9.427991], [9.231334, 4.036418, 8.527087], [2.262776, -0.389859, 9.013244], [9.024585, 6.942502, 7.76668], [2.247892, 2.373114, 8.158049], [9.222057, -0.784643, 7.421572], [2.286781, 5.296618, 7.387965], [9.273691, 1.942148, 6.446775], [1.878413, 8.126553, 6.734103], [9.454997, 4.894541, 5.823233], [2.566251, 0.395167, 6.103214], [8.184173, 8.399292, 5.095038], [2.160651, 3.08129, 5.43054], [3.629345, -0.003844, 15.125327], [5.851784, 6.119645, 14.911225], [2.964842, 2.863128, 15.837667], [5.706727, -1.551484, 15.533203], [3.354699, 5.681297, 16.443662], [5.607224, 1.194685, 16.413109], [3.313406, -2.040427, 17.19225], [5.456916, 4.073308, 16.882448], [3.273104, 0.767075, 17.980974], [5.648654, -3.683872, 17.661337], [3.196241, 3.657098, 18.557568], [5.585291, -0.878294, 18.394464], [3.310444, -4.088056, 19.29952], [5.577522, 2.043683, 19.083473], [5.813539, 3.663147, 0.464029], [8.080618, 9.794886, 0.247982], [5.80577, 6.585124, 1.153038], [8.19482, 2.049732, 0.989935], [5.742407, 9.390702, 1.886165], [8.117957, 4.939755, 1.566528], [5.934145, 1.633522, 2.665054], [8.077655, 7.747257, 2.355253], [5.783837, 4.512145, 3.134393], [8.036362, 0.025533, 3.103841], [5.684334, 7.258314, 4.0143], [8.426219, 2.843702, 3.709835], [5.539277, -0.412815, 4.636277], [7.761716, 5.710673, 4.422176], [4.59351, 2.62554, 14.116963], [7.843788, -2.692462, 14.452464], [4.18791, 5.311663, 13.444288], [6.572964, 0.812288, 13.72427], [4.875748, -2.419723, 12.813399], [6.75427, 3.764682, 13.100728], [4.46738, 0.410212, 12.159538], [6.805904, 6.491472, 12.125931], [4.506269, 3.333716, 11.389454], [7.003376, -1.235673, 11.780823], [4.491386, 6.096689, 10.534258], [6.796627, 1.670412, 11.020416], [4.608379, -1.649528, 10.119512], [6.878789, 4.450624, 10.15898], [4.512272, 1.256206, 9.388523], [6.782683, 7.356358, 9.427991], [4.594434, 4.036418, 8.527087], [6.899676, -0.389859, 9.013244], [4.387685, 6.942502, 7.76668], [6.884792, 2.373114, 8.158049], [4.585157, -0.784643, 7.421572], [6.923681, 5.296618, 7.387965], [4.636791, 1.942148, 6.446775], [6.515313, 8.126553, 6.734103], [4.818097, 4.894541, 5.823233], [7.203151, 0.395167, 6.103214], [3.547273, 8.399292, 5.095038], [6.797551, 3.08129, 5.43054]]}}, {"cell": "Σ13(31-40) tilt boundary with one Ir", "site": "in place of one Ti, 0.2 Å from site 8, 3 neighbours at 2.41–2.52 Å and the next at 2.78", "energy_from_the_grain_eV": -0.67, "k_mesh": [4, 3, 2], "energy_eV": -289925.30355457816, "stress_GPa": [[-2.927, -0.0697, -0.1866], [-0.0697, -0.1283, 0.1928], [-0.1866, 0.1928, -0.6519]], "total_site_moment_bohr_magnetons": 0.0, "start_made_by": "relaxation in the learned potential PET-MAD", "start_angstrom": {"symbols": ["Ti", "Ti", "Ti", "Ti", "Ti", "Ti", "Ti", "Ti", "Ti", "Ti", "Ti", "Ti", "Ti", "Ti", "Ti", "Ti", "Ti", "Ti", "Ti", "Ti", "Ti", "Ti", "Ti", "Ti", "Ti", "Ti", "Ti", "Ti", "Ti", "Ti", "Ti", "Ti", "Ti", "Ti", "Ti", "Ti", "Ti", "Ti", "Ti", "Ti", "Ti", "Ti", "Ti", "Ti", "Ti", "Ti", "Ti", "Ti", "Ti", "Ti", "Ti", "Ti", "Ti", "Ti", "Ir", "Ti", "Ti", "Ti", "Ti", "Ti", "Ti", "Ti", "Ti", "Ti", "Ti", "Ti", "Ti", "Ti", "Ti", "Ti", "Ti", "Ti", "Ti", "Ti", "Ti", "Ti", "Ti", "Ti", "Ti", "Ti", "Ti", "Ti", "Ti", "Ti", "Ti", "Ti", "Ti", "Ti", "Ti", "Ti", "Ti", "Ti", "Ti", "Ti", "Ti", "Ti", "Ti", "Ti", "Ti", "Ti", "Ti", "Ti", "Ti", "Ti", "Ti", "Ti", "Ti", "Ti", "Ti", "Ti", "Ti", "Ti"], "cell": [[9.2738, 0.0, 0.0], [0.0, 10.582654, 0.0], [2.086605, -4.938572, 19.524311]], "positions": [[8.269121, 0.002471, 15.138733], [10.487119, 6.121772, 14.907446], [7.603722, 2.874092, 15.838249], [10.343795, -1.546281, 15.542603], [7.9916, 5.701827, 16.446372], [10.245688, 1.203317, 16.42923], [7.953288, -2.015847, 17.210781], [10.093372, 4.083974, 16.886563], [7.905773, 0.798122, 17.991238], [10.285645, -3.668086, 17.662599], [7.833227, 3.684199, 18.550729], [10.22011, -0.848591, 18.424638], [7.954466, -4.050643, 19.300639], [10.213624, 2.061278, 19.11578], [1.172175, 3.716985, 0.486765], [3.442338, 9.824663, 0.225078], [1.161733, 6.627887, 1.193127], [3.563577, 2.075448, 0.988162], [1.127028, 9.43532, 1.867738], [3.490488, 4.968614, 1.591733], [1.311054, 1.67756, 2.652557], [3.43844, 7.764518, 2.376826], [1.149291, 4.556833, 3.163859], [3.414427, 0.072033, 3.101408], [1.030333, 7.291927, 4.063181], [3.811655, 2.873345, 3.715757], [0.899206, -0.348466, 4.617206], [3.137597, 5.728018, 4.445101], [9.229833, 2.621342, 14.124433], [3.205041, -2.686964, 14.45055], [8.821285, 5.307749, 13.44015], [1.938964, 0.804699, 13.729119], [9.513062, -2.430818, 12.810088], [2.114094, 3.756572, 13.109693], [9.10391, 0.387192, 12.178222], [2.15739, 6.483267, 12.116085], [9.143747, 3.314426, 11.40359], [2.359016, -1.245896, 11.769147], [9.115802, 6.071373, 10.490229], [2.161293, 1.646048, 11.025263], [9.249589, -1.677457, 10.09766], [2.239279, 4.427348, 10.178341], [9.155764, 1.204427, 9.411964], [2.118066, 7.319531, 9.405389], [9.229608, 4.001422, 8.569393], [2.281173, -0.424549, 8.999871], [8.963853, 6.924089, 7.652026], [2.23985, 2.341393, 8.167151], [9.245226, -0.776792, 7.406034], [2.267129, 5.265531, 7.401276], [9.264457, 1.925975, 6.471734], [1.868206, 8.112614, 6.71961], [9.438786, 4.790458, 5.840839], [2.574422, 0.379393, 6.106753], [8.290436, 8.546783, 5.088328], [2.159603, 3.052979, 5.423326], [3.633512, 0.00084, 15.134242], [5.85333, 6.117147, 14.90088], [2.966703, 2.873975, 15.842135], [5.706179, -1.551542, 15.544435], [3.355733, 5.70314, 16.445985], [5.60859, 1.200257, 16.423282], [3.309518, -2.013213, 17.208597], [5.452376, 4.079453, 16.880474], [3.272793, 0.797934, 17.993352], [5.650102, -3.663819, 17.651684], [3.189024, 3.684349, 18.560516], [5.587035, -0.860478, 18.413253], [3.312118, -4.047772, 19.296497], [5.571006, 2.070333, 19.102466], [5.825269, 3.710057, 0.496171], [8.079512, 9.812925, 0.269223], [5.805822, 6.63017, 1.164698], [8.196658, 2.082199, 1.003411], [5.713446, 9.43615, 1.838392], [8.116413, 5.002727, 1.642301], [5.947479, 1.659088, 2.683419], [8.072815, 7.839876, 2.403723], [5.81219, 4.553973, 3.179692], [8.044925, 0.017855, 3.078572], [5.701665, 7.267988, 3.982596], [8.435734, 2.840501, 3.728714], [5.549778, -0.401701, 4.61895], [7.81842, 5.790827, 4.581652], [4.590305, 2.618042, 14.123644], [7.842043, -2.684744, 14.45005], [4.185996, 5.306568, 13.438638], [6.572267, 0.796593, 13.727321], [4.881218, -2.429514, 12.811243], [6.750136, 3.748958, 13.106963], [4.463067, 0.385119, 12.168002], [6.815119, 6.48821, 12.120656], [4.499906, 3.301845, 11.402519], [6.997873, -1.243769, 11.753968], [4.489281, 6.076918, 10.532912], [6.79762, 1.633944, 11.027149], [4.612634, -1.684014, 10.101956], [6.869171, 4.40069, 10.195636], [4.518772, 1.217378, 9.395794], [6.783106, 7.327221, 9.393319], [4.572684, 3.995788, 8.552694], [6.920659, -0.440613, 8.972571], [4.346004, 6.936821, 7.777631], [6.883719, 2.331523, 8.167181], [4.630675, -0.785364, 7.392773], [6.893587, 5.20656, 7.483844], [4.64142, 1.94577, 6.447852], [6.519184, 8.010764, 6.660346], [4.846139, 4.925064, 5.833818], [7.226858, 0.383525, 6.077405], [3.568101, 8.400149, 5.092496], [6.804009, 3.073392, 5.439175]]}, "relaxed_by_dft_angstrom": {"symbols": ["Ti", "Ti", "Ti", "Ti", "Ti", "Ti", "Ti", "Ti", "Ti", "Ti", "Ti", "Ti", "Ti", "Ti", "Ti", "Ti", "Ti", "Ti", "Ti", "Ti", "Ti", "Ti", "Ti", "Ti", "Ti", "Ti", "Ti", "Ti", "Ti", "Ti", "Ti", "Ti", "Ti", "Ti", "Ti", "Ti", "Ti", "Ti", "Ti", "Ti", "Ti", "Ti", "Ti", "Ti", "Ti", "Ti", "Ti", "Ti", "Ti", "Ti", "Ti", "Ti", "Ti", "Ti", "Ir", "Ti", "Ti", "Ti", "Ti", "Ti", "Ti", "Ti", "Ti", "Ti", "Ti", "Ti", "Ti", "Ti", "Ti", "Ti", "Ti", "Ti", "Ti", "Ti", "Ti", "Ti", "Ti", "Ti", "Ti", "Ti", "Ti", "Ti", "Ti", "Ti", "Ti", "Ti", "Ti", "Ti", "Ti", "Ti", "Ti", "Ti", "Ti", "Ti", "Ti", "Ti", "Ti", "Ti", "Ti", "Ti", "Ti", "Ti", "Ti", "Ti", "Ti", "Ti", "Ti", "Ti", "Ti", "Ti", "Ti", "Ti"], "cell": [[9.2738, 0.0, 0.0], [0.0, 10.582654, 0.0], [2.086605, -4.938572, 19.524311]], "positions": [[8.260834, 0.002915, 15.143584], [10.491284, 6.124634, 14.908444], [7.60703, 2.874891, 15.839323], [10.340383, -1.549323, 15.531646], [7.991555, 5.70233, 16.43607], [10.246135, 1.205206, 16.429095], [7.955208, -2.014926, 17.199369], [10.098173, 4.088744, 16.889709], [7.905468, 0.795522, 17.988347], [10.279111, -3.666901, 17.671691], [7.836106, 3.688888, 18.544483], [10.220256, -0.846798, 18.417895], [7.943859, -4.060565, 19.296691], [10.215826, 2.061024, 19.109979], [1.169258, 3.699916, 0.487051], [3.42916, 9.817412, 0.232117], [1.161091, 6.601135, 1.182395], [3.553616, 2.06862, 0.989359], [1.11203, 9.429578, 1.897765], [3.48756, 4.959753, 1.583417], [1.284971, 1.668546, 2.656678], [3.419573, 7.747524, 2.37294], [1.145806, 4.556194, 3.15097], [3.390118, 0.056218, 3.104277], [0.994958, 7.273914, 4.118713], [3.798076, 2.862386, 3.719797], [0.88024, -0.340205, 4.67656], [3.090361, 5.728458, 4.467615], [9.234056, 2.625653, 14.129018], [3.206835, -2.685834, 14.450931], [8.826152, 5.31024, 13.436576], [1.942702, 0.807759, 13.728491], [9.512073, -2.432098, 12.803922], [2.116656, 3.760872, 13.111228], [9.105045, 0.386686, 12.181434], [2.170484, 6.489594, 12.116443], [9.150034, 3.308221, 11.403671], [2.362319, -1.246175, 11.768764], [9.121128, 6.076351, 10.515799], [2.160644, 1.649177, 11.034913], [9.254427, -1.668437, 10.101248], [2.249702, 4.438283, 10.185164], [9.148497, 1.216573, 9.414512], [2.135164, 7.321247, 9.408889], [9.244046, 4.020104, 8.566817], [2.277847, -0.409562, 8.99865], [9.01209, 6.901737, 7.673775], [2.242057, 2.357446, 8.185562], [9.232181, -0.804307, 7.3968], [2.298839, 5.280387, 7.385196], [9.266108, 1.926866, 6.493482], [1.909902, 8.129524, 6.739209], [9.466309, 4.786774, 5.844768], [2.59513, 0.400379, 6.118184], [8.318256, 8.565781, 5.044889], [2.164945, 3.060788, 5.434703], [3.622996, 0.002156, 15.142185], [5.852579, 6.119182, 14.901619], [2.967282, 2.876278, 15.844299], [5.702571, -1.551062, 15.534685], [3.352752, 5.699812, 16.448769], [5.60761, 1.202669, 16.416979], [3.308939, -2.016234, 17.203551], [5.454233, 4.079567, 16.883742], [3.274875, 0.793185, 17.995618], [5.645005, -3.664582, 17.657066], [3.188439, 3.678146, 18.564698], [5.58531, -0.861185, 18.405016], [3.302213, -4.052737, 19.301574], [5.57111, 2.069663, 19.098036], [5.822219, 3.690716, 0.479338], [8.082799, 9.816221, 0.273261], [5.800049, 6.621263, 1.141584], [8.189247, 2.072657, 1.005974], [5.70141, 9.415086, 1.830587], [8.106513, 4.991565, 1.633113], [5.926175, 1.651419, 2.656752], [8.06578, 7.801576, 2.385252], [5.803471, 4.55436, 3.153424], [8.005138, -0.004034, 3.116676], [5.70753, 7.283768, 3.957972], [8.422169, 2.837951, 3.736893], [5.504323, -0.364304, 4.633987], [7.747793, 5.711004, 4.617107], [4.593209, 2.621785, 14.123381], [7.838805, -2.681283, 14.445827], [4.192462, 5.307581, 13.429674], [6.578005, 0.799016, 13.721192], [4.88038, -2.429913, 12.806273], [6.753521, 3.753244, 13.108733], [4.462588, 0.38421, 12.170238], [6.813039, 6.488347, 12.121793], [4.507018, 3.30348, 11.40009], [7.000005, -1.243232, 11.748968], [4.503766, 6.087623, 10.519615], [6.79613, 1.634774, 11.036247], [4.609952, -1.67837, 10.094862], [6.876103, 4.402672, 10.194659], [4.515022, 1.227951, 9.400077], [6.808885, 7.338832, 9.391273], [4.580934, 4.012939, 8.544458], [6.918184, -0.43674, 8.967465], [4.391236, 6.950057, 7.771244], [6.885151, 2.344286, 8.180117], [4.619771, -0.773274, 7.382734], [6.909264, 5.219889, 7.474407], [4.641257, 1.973569, 6.468556], [6.567102, 8.034185, 6.61593], [4.909447, 4.96192, 5.777578], [7.236592, 0.362264, 6.081228], [3.573415, 8.408134, 5.08257], [6.795034, 3.047313, 5.439265]]}}, {"cell": "Σ13(31-40) tilt boundary with one Ir", "site": "in place of one Ti, 0.4 Å from site 1, 6 neighbours at 2.40–2.86 Å and the next at 3.04", "energy_from_the_grain_eV": -0.636, "k_mesh": [4, 3, 2], "energy_eV": -289925.26849441795, "stress_GPa": [[-3.0306, -0.1434, -0.1996], [-0.1434, 0.0148, -0.0066], [-0.1996, -0.0066, -0.5931]], "total_site_moment_bohr_magnetons": 0.0, "start_made_by": "relaxation in the learned potential PET-MAD", "start_angstrom": {"symbols": ["Ti", "Ti", "Ti", "Ti", "Ti", "Ti", "Ti", "Ti", "Ti", "Ti", "Ti", "Ti", "Ti", "Ti", "Ti", "Ti", "Ti", "Ti", "Ti", "Ti", "Ti", "Ti", "Ti", "Ti", "Ti", "Ti", "Ti", "Ti", "Ti", "Ti", "Ti", "Ti", "Ti", "Ti", "Ti", "Ti", "Ti", "Ti", "Ti", "Ti", "Ti", "Ti", "Ti", "Ti", "Ti", "Ti", "Ti", "Ti", "Ti", "Ti", "Ti", "Ti", "Ti", "Ti", "Ti", "Ti", "Ti", "Ti", "Ti", "Ti", "Ti", "Ti", "Ti", "Ti", "Ti", "Ti", "Ti", "Ti", "Ti", "Ti", "Ti", "Ti", "Ti", "Ti", "Ti", "Ti", "Ti", "Ti", "Ti", "Ti", "Ti", "Ti", "Ti", "Ti", "Ti", "Ti", "Ti", "Ti", "Ir", "Ti", "Ti", "Ti", "Ti", "Ti", "Ti", "Ti", "Ti", "Ti", "Ti", "Ti", "Ti", "Ti", "Ti", "Ti", "Ti", "Ti", "Ti", "Ti", "Ti", "Ti", "Ti", "Ti"], "cell": [[9.2738, 0.0, 0.0], [0.0, 10.582654, 0.0], [2.086605, -4.938572, 19.524311]], "positions": [[8.282647, 0.017424, 15.146861], [10.467608, 6.115324, 14.898584], [7.595271, 2.868774, 15.830346], [10.355853, -1.545328, 15.529958], [7.987769, 5.692115, 16.441616], [10.238197, 1.202099, 16.416513], [7.96312, -2.044113, 17.199215], [10.092605, 4.077063, 16.885644], [7.904211, 0.768335, 17.987932], [10.296342, -3.683816, 17.65197], [7.83371, 3.651681, 18.562267], [10.223971, -0.88062, 18.397081], [7.952355, -4.092119, 19.299], [10.217419, 2.039796, 19.084061], [1.174146, 3.659685, 0.459661], [3.447908, 9.79039, 0.258429], [1.169, 6.579327, 1.154786], [3.557459, 2.040572, 1.00242], [1.109262, 9.391772, 1.886331], [3.481902, 4.935254, 1.572156], [1.299401, 1.629076, 2.669551], [3.441319, 7.743029, 2.36149], [1.150123, 4.504979, 3.136359], [3.402081, 0.019808, 3.119835], [1.052065, 7.256152, 4.015896], [3.799318, 2.835906, 3.720933], [0.904407, -0.415584, 4.643904], [3.131992, 5.704719, 4.422499], [9.22002, 2.641255, 14.111682], [3.243622, -2.745349, 14.418406], [8.782897, 5.349703, 13.44271], [1.945565, 0.826078, 13.722538], [9.523432, -2.392442, 12.818032], [2.12347, 3.759243, 13.121205], [9.124835, 0.427379, 12.171836], [2.10657, 6.470179, 12.114071], [9.148992, 3.362385, 11.385757], [2.396198, -1.225487, 11.798877], [9.07422, 6.117725, 10.56439], [2.148804, 1.69245, 11.012964], [9.289432, -1.622851, 10.126878], [2.223826, 4.490357, 10.147731], [9.14932, 1.24909, 9.393518], [2.138934, 7.37635, 9.436181], [9.21354, 4.046873, 8.543929], [2.294297, -0.394375, 9.05046], [9.034086, 6.931553, 7.758155], [2.243631, 2.37812, 8.167388], [9.243532, -0.789582, 7.431821], [2.290677, 5.289823, 7.384743], [9.270816, 1.942969, 6.454694], [1.877256, 8.121675, 6.729396], [9.46097, 4.884607, 5.825929], [2.565751, 0.386308, 6.124759], [8.187731, 8.395933, 5.098634], [2.165042, 3.069867, 5.432231], [3.644091, -0.021148, 15.091007], [5.853998, 6.08697, 14.934158], [2.974759, 2.858088, 15.842153], [5.71406, -1.561694, 15.589931], [3.360831, 5.684646, 16.413832], [5.602646, 1.183523, 16.41601], [3.31738, -2.044345, 17.17217], [5.457806, 4.069959, 16.897378], [3.270789, 0.761365, 17.968141], [5.654441, -3.687758, 17.665603], [3.1925, 3.659402, 18.557388], [5.587575, -0.894724, 18.407123], [3.315054, -4.089947, 19.29092], [5.57313, 2.040629, 19.088205], [5.816411, 3.65808, 0.470676], [8.083184, 9.792585, 0.250617], [5.805669, 6.58216, 1.158185], [8.195655, 2.042435, 0.992233], [5.74675, 9.388093, 1.893491], [8.118924, 4.937021, 1.570811], [5.936109, 1.626286, 2.671114], [8.08108, 7.745079, 2.358442], [5.785286, 4.506323, 3.13964], [8.039591, 0.022887, 3.113141], [5.688135, 7.255173, 4.015256], [8.431241, 2.838946, 3.712412], [5.54255, -0.417889, 4.648307], [7.770665, 5.707142, 4.420952], [4.607708, 2.618737, 14.122446], [7.836133, -2.649565, 14.441798], [4.198398, 5.282157, 13.45903], [6.555074, 0.752143, 13.741649], [5.061413, -2.043788, 12.957023], [6.742862, 3.788605, 13.084331], [4.473165, 0.499985, 12.127461], [6.653306, 6.56827, 12.15405], [4.486688, 3.350927, 11.388069], [7.028117, -1.22015, 11.723236], [4.449449, 6.125107, 10.530348], [6.807924, 1.698101, 11.030706], [4.646572, -1.718233, 10.182317], [6.857611, 4.483367, 10.180155], [4.519664, 1.247635, 9.408888], [6.807145, 7.346926, 9.392678], [4.589149, 4.039994, 8.542666], [6.904221, -0.400448, 9.019669], [4.389317, 6.936275, 7.789051], [6.882297, 2.376995, 8.16862], [4.588348, -0.809148, 7.45293], [6.92765, 5.289935, 7.370684], [4.636601, 1.928453, 6.46675], [6.508669, 8.121723, 6.72617], [4.816279, 4.886052, 5.829207], [7.207744, 0.391219, 6.115823], [3.554668, 8.392317, 5.10686], [6.793126, 3.070061, 5.431099]]}, "relaxed_by_dft_angstrom": {"symbols": ["Ti", "Ti", "Ti", "Ti", "Ti", "Ti", "Ti", "Ti", "Ti", "Ti", "Ti", "Ti", "Ti", "Ti", "Ti", "Ti", "Ti", "Ti", "Ti", "Ti", "Ti", "Ti", "Ti", "Ti", "Ti", "Ti", "Ti", "Ti", "Ti", "Ti", "Ti", "Ti", "Ti", "Ti", "Ti", "Ti", "Ti", "Ti", "Ti", "Ti", "Ti", "Ti", "Ti", "Ti", "Ti", "Ti", "Ti", "Ti", "Ti", "Ti", "Ti", "Ti", "Ti", "Ti", "Ti", "Ti", "Ti", "Ti", "Ti", "Ti", "Ti", "Ti", "Ti", "Ti", "Ti", "Ti", "Ti", "Ti", "Ti", "Ti", "Ti", "Ti", "Ti", "Ti", "Ti", "Ti", "Ti", "Ti", "Ti", "Ti", "Ti", "Ti", "Ti", "Ti", "Ti", "Ti", "Ti", "Ti", "Ir", "Ti", "Ti", "Ti", "Ti", "Ti", "Ti", "Ti", "Ti", "Ti", "Ti", "Ti", "Ti", "Ti", "Ti", "Ti", "Ti", "Ti", "Ti", "Ti", "Ti", "Ti", "Ti", "Ti"], "cell": [[9.2738, 0.0, 0.0], [0.0, 10.582654, 0.0], [2.086605, -4.938572, 19.524311]], "positions": [[8.293122, 0.011479, 15.145538], [10.471135, 6.134261, 14.906359], [7.595546, 2.861248, 15.827402], [10.371954, -1.547008, 15.501155], [7.992912, 5.684378, 16.44523], [10.23996, 1.192938, 16.419729], [7.978111, -2.048498, 17.186999], [10.094516, 4.070113, 16.873111], [7.906612, 0.764359, 17.994907], [10.300138, -3.690837, 17.657431], [7.837519, 3.6517, 18.55554], [10.232509, -0.879547, 18.386912], [7.952962, -4.091588, 19.296066], [10.223511, 2.039519, 19.078746], [1.179602, 3.654327, 0.4546], [3.450375, 9.785916, 0.253107], [1.172063, 6.578791, 1.150069], [3.557981, 2.041235, 0.9955], [1.110976, 9.386021, 1.887081], [3.487847, 4.931464, 1.562076], [1.296972, 1.629359, 2.664998], [3.440021, 7.737346, 2.360793], [1.151247, 4.505813, 3.129182], [3.400523, 0.019154, 3.115495], [1.044925, 7.255008, 4.018777], [3.794356, 2.83715, 3.721889], [0.901604, -0.411334, 4.650243], [3.122399, 5.704735, 4.425637], [9.220884, 2.639399, 14.110227], [3.251746, -2.750281, 14.367888], [8.792979, 5.346204, 13.448903], [1.941996, 0.829315, 13.722698], [9.53953, -2.39748, 12.80858], [2.111973, 3.783098, 13.142353], [9.110238, 0.409513, 12.17231], [2.107113, 6.472823, 12.099214], [9.142143, 3.366432, 11.401337], [2.408558, -1.248669, 11.817858], [9.088385, 6.11606, 10.533094], [2.127999, 1.693953, 11.039529], [9.283871, -1.640534, 10.127366], [2.229907, 4.484777, 10.157727], [9.137913, 1.259596, 9.39952], [2.144522, 7.36482, 9.420519], [9.216025, 4.04431, 8.543222], [2.28074, -0.375422, 9.05633], [9.025613, 6.942903, 7.742395], [2.243994, 2.385204, 8.181086], [9.226889, -0.783192, 7.445603], [2.279963, 5.287691, 7.379282], [9.270025, 1.949627, 6.463139], [1.868765, 8.128977, 6.7304], [9.452508, 4.884189, 5.819365], [2.564292, 0.389592, 6.131799], [8.17929, 8.408724, 5.094068], [2.159457, 3.069724, 5.433207], [3.635262, -0.037981, 15.09717], [5.860032, 6.116437, 14.936035], [2.973608, 2.848642, 15.847264], [5.723659, -1.552404, 15.536292], [3.354685, 5.678382, 16.41869], [5.613016, 1.174462, 16.409334], [3.334853, -2.054797, 17.166272], [5.46224, 4.062551, 16.873721], [3.278255, 0.750721, 17.969004], [5.659998, -3.700871, 17.66], [3.20048, 3.658876, 18.55066], [5.596251, -0.896774, 18.39695], [3.316301, -4.092236, 19.293554], [5.574873, 2.038612, 19.08381], [5.819594, 3.654745, 0.463283], [8.084451, 9.789435, 0.250442], [5.808053, 6.585105, 1.154937], [8.196262, 2.045575, 0.992726], [5.746107, 9.385479, 1.894766], [8.123098, 4.935058, 1.560679], [5.932538, 1.628543, 2.665566], [8.080058, 7.740555, 2.355409], [5.787267, 4.508972, 3.136213], [8.038394, 0.023528, 3.109022], [5.681721, 7.255925, 4.021156], [8.424983, 2.839769, 3.714547], [5.537664, -0.411271, 4.654079], [7.760508, 5.708877, 4.42405], [4.596445, 2.599075, 14.112124], [7.84243, -2.652819, 14.434976], [4.198562, 5.289433, 13.475517], [6.560419, 0.766409, 13.738128], [5.090901, -2.098125, 12.96251], [6.739523, 3.80077, 13.099814], [4.464784, 0.419598, 12.164062], [6.724265, 6.588698, 12.151303], [4.477027, 3.370284, 11.412583], [7.030377, -1.226894, 11.733844], [4.464948, 6.161307, 10.576388], [6.782947, 1.713765, 11.050999], [4.632392, -1.702905, 10.163824], [6.852625, 4.475114, 10.184233], [4.511206, 1.268702, 9.418419], [6.802003, 7.356443, 9.398609], [4.586977, 4.054097, 8.543043], [6.887997, -0.376751, 9.024887], [4.382726, 6.929823, 7.770451], [6.876374, 2.392667, 8.175524], [4.5749, -0.800706, 7.462535], [6.926314, 5.292492, 7.384463], [4.634376, 1.93177, 6.47938], [6.504406, 8.1294, 6.730831], [4.810086, 4.881963, 5.834601], [7.203306, 0.39653, 6.123383], [3.549581, 8.400009, 5.10794], [6.78771, 3.071555, 5.433625]]}}, {"cell": "Σ13(31-40) tilt boundary with one Ir", "site": "in place of one Ti, 0.1 Å from site 10, 12 neighbours at 2.48–3.29 Å and the next at 3.85", "energy_from_the_grain_eV": -0.596, "k_mesh": [4, 3, 2], "energy_eV": -289925.2276345306, "stress_GPa": [[-2.769, -0.0022, -0.0602], [-0.0022, -0.1106, 0.2629], [-0.0602, 0.2629, -0.5719]], "total_site_moment_bohr_magnetons": 0.0, "start_made_by": "relaxation in the learned potential PET-MAD", "start_angstrom": {"symbols": ["Ti", "Ti", "Ti", "Ti", "Ti", "Ti", "Ti", "Ti", "Ti", "Ti", "Ti", "Ti", "Ti", "Ti", "Ti", "Ti", "Ti", "Ti", "Ti", "Ti", "Ti", "Ti", "Ir", "Ti", "Ti", "Ti", "Ti", "Ti", "Ti", "Ti", "Ti", "Ti", "Ti", "Ti", "Ti", "Ti", "Ti", "Ti", "Ti", "Ti", "Ti", "Ti", "Ti", "Ti", "Ti", "Ti", "Ti", "Ti", "Ti", "Ti", "Ti", "Ti", "Ti", "Ti", "Ti", "Ti", "Ti", "Ti", "Ti", "Ti", "Ti", "Ti", "Ti", "Ti", "Ti", "Ti", "Ti", "Ti", "Ti", "Ti", "Ti", "Ti", "Ti", "Ti", "Ti", "Ti", "Ti", "Ti", "Ti", "Ti", "Ti", "Ti", "Ti", "Ti", "Ti", "Ti", "Ti", "Ti", "Ti", "Ti", "Ti", "Ti", "Ti", "Ti", "Ti", "Ti", "Ti", "Ti", "Ti", "Ti", "Ti", "Ti", "Ti", "Ti", "Ti", "Ti", "Ti", "Ti", "Ti", "Ti", "Ti", "Ti"], "cell": [[9.2738, 0.0, 0.0], [0.0, 10.582654, 0.0], [2.086605, -4.938572, 19.524311]], "positions": [[8.282093, -0.00765, 15.126048], [10.495803, 6.100321, 14.908286], [7.600985, 2.85498, 15.836693], [10.346306, -1.557006, 15.565551], [7.994597, 5.676235, 16.450903], [10.265843, 1.177285, 16.436453], [7.954965, -2.035751, 17.231174], [10.09387, 4.057827, 16.896662], [7.914094, 0.770219, 17.967696], [10.298794, -3.676619, 17.648928], [7.836326, 3.631326, 18.582681], [10.234863, -0.869104, 18.457097], [7.959597, -4.098084, 19.259291], [10.219318, 2.016086, 19.110724], [1.198005, 3.639474, 0.550911], [3.441866, 9.788626, 0.228785], [1.165555, 6.612595, 1.208379], [3.610816, 1.994936, 0.955821], [1.110654, 9.392318, 1.900671], [3.457518, 4.93359, 1.651723], [1.31059, 1.683624, 2.603809], [3.475793, 7.799854, 2.34439], [1.128585, 4.526597, 3.180322], [3.397402, 0.06341, 3.102915], [1.032027, 7.26143, 3.92664], [3.784595, 2.846149, 3.690591], [0.905459, -0.375273, 4.626716], [3.072329, 5.732938, 4.407576], [9.235257, 2.618716, 14.124917], [3.212952, -2.70666, 14.486038], [8.824715, 5.308061, 13.447102], [1.934853, 0.79628, 13.739382], [9.517022, -2.418305, 12.8287], [2.119309, 3.750482, 13.099501], [9.105833, 0.410096, 12.163554], [2.175893, 6.489638, 12.129686], [9.14284, 3.333507, 11.390251], [2.370017, -1.243678, 11.784817], [9.130297, 6.102148, 10.533711], [2.161689, 1.661836, 11.028379], [9.243255, -1.647899, 10.126942], [2.242975, 4.448097, 10.163059], [9.149892, 1.257603, 9.391972], [2.144685, 7.363586, 9.414936], [9.224041, 4.040615, 8.531279], [2.261958, -0.395752, 9.011468], [9.021006, 6.941395, 7.751648], [2.25227, 2.376355, 8.16064], [9.224009, -0.788214, 7.420134], [2.273566, 5.282365, 7.399686], [9.278419, 1.950837, 6.475044], [1.860322, 8.113908, 6.690256], [9.477736, 4.893425, 5.814071], [2.559633, 0.41652, 6.103168], [8.20025, 8.420925, 5.086169], [2.13019, 3.096781, 5.42426], [3.638329, -0.00659, 15.135589], [5.852723, 6.105728, 14.906796], [2.96812, 2.854152, 15.840783], [5.713105, -1.548258, 15.562942], [3.354074, 5.669417, 16.465799], [5.590762, 1.192639, 16.440229], [3.316865, -2.02352, 17.242312], [5.464653, 4.064806, 16.894011], [3.2779, 0.751362, 18.039381], [5.648054, -3.680181, 17.644756], [3.204502, 3.617839, 18.573846], [5.587476, -0.875, 18.442855], [3.322431, -4.076845, 19.318194], [5.577587, 2.00651, 19.115861], [5.817154, 3.710885, 0.501641], [8.094015, 9.792689, 0.219164], [5.811432, 6.563251, 1.163171], [8.170897, 2.018836, 0.963541], [5.74512, 9.463412, 1.861044], [8.153651, 4.948345, 1.663285], [5.958655, 1.67013, 2.703741], [8.035495, 7.819645, 2.339885], [5.780058, 4.541964, 3.15639], [8.047267, 0.059446, 3.098624], [5.672593, 7.277862, 4.037238], [8.495824, 2.871391, 3.700432], [5.53999, -0.403018, 4.614051], [7.773405, 5.753171, 4.431102], [4.597136, 2.620264, 14.122112], [7.846644, -2.701338, 14.475315], [4.184367, 5.309324, 13.449709], [6.571643, 0.802386, 13.739494], [4.876597, -2.416867, 12.828748], [6.755504, 3.753868, 13.099687], [4.469796, 0.412342, 12.162923], [6.806234, 6.489731, 12.126471], [4.507883, 3.338057, 11.382118], [7.004601, -1.241027, 11.788724], [4.489873, 6.102913, 10.521332], [6.797216, 1.66467, 11.023791], [4.610919, -1.645933, 10.12085], [6.878518, 4.452452, 10.161161], [4.511722, 1.256585, 9.386804], [6.781467, 7.354549, 9.417153], [4.593851, 4.046687, 8.518822], [6.900787, -0.386988, 9.008881], [4.372335, 6.959846, 7.738002], [6.877026, 2.374948, 8.156116], [4.585887, -0.7731, 7.415238], [6.921106, 5.309685, 7.376748], [4.633518, 1.949769, 6.422356], [6.518285, 8.140235, 6.725583], [4.796008, 4.893951, 5.815702], [7.204256, 0.415739, 6.087984], [3.521853, 8.431006, 5.070364], [6.817797, 3.117672, 5.440177]]}, "relaxed_by_dft_angstrom": {"symbols": ["Ti", "Ti", "Ti", "Ti", "Ti", "Ti", "Ti", "Ti", "Ti", "Ti", "Ti", "Ti", "Ti", "Ti", "Ti", "Ti", "Ti", "Ti", "Ti", "Ti", "Ti", "Ti", "Ir", "Ti", "Ti", "Ti", "Ti", "Ti", "Ti", "Ti", "Ti", "Ti", "Ti", "Ti", "Ti", "Ti", "Ti", "Ti", "Ti", "Ti", "Ti", "Ti", "Ti", "Ti", "Ti", "Ti", "Ti", "Ti", "Ti", "Ti", "Ti", "Ti", "Ti", "Ti", "Ti", "Ti", "Ti", "Ti", "Ti", "Ti", "Ti", "Ti", "Ti", "Ti", "Ti", "Ti", "Ti", "Ti", "Ti", "Ti", "Ti", "Ti", "Ti", "Ti", "Ti", "Ti", "Ti", "Ti", "Ti", "Ti", "Ti", "Ti", "Ti", "Ti", "Ti", "Ti", "Ti", "Ti", "Ti", "Ti", "Ti", "Ti", "Ti", "Ti", "Ti", "Ti", "Ti", "Ti", "Ti", "Ti", "Ti", "Ti", "Ti", "Ti", "Ti", "Ti", "Ti", "Ti", "Ti", "Ti", "Ti", "Ti"], "cell": [[9.2738, 0.0, 0.0], [0.0, 10.582654, 0.0], [2.086605, -4.938572, 19.524311]], "positions": [[8.286252, 0.009436, 15.118619], [10.508264, 6.115707, 14.899518], [7.609733, 2.884633, 15.838208], [10.344309, -1.538371, 15.569477], [7.997241, 5.725034, 16.459877], [10.269932, 1.202593, 16.433656], [7.957847, -1.992792, 17.239868], [10.094033, 4.094506, 16.880794], [7.92189, 0.806561, 17.959375], [10.304506, -3.637847, 17.664599], [7.846668, 3.69656, 18.574124], [10.241402, -0.82504, 18.458014], [7.965552, -4.049866, 19.281469], [10.214835, 2.084543, 19.088872], [1.207467, 3.661357, 0.520565], [3.444354, 9.833964, 0.233131], [1.1765, 6.696053, 1.13746], [3.620673, 2.052301, 0.977833], [1.11839, 9.442364, 1.887781], [3.427908, 5.023921, 1.677103], [1.341307, 1.715808, 2.646262], [3.491325, 7.84038, 2.343568], [1.093741, 4.422579, 3.143802], [3.419898, 0.070525, 3.105145], [1.015551, 7.144779, 3.816192], [3.812499, 2.841506, 3.710852], [0.932112, -0.430508, 4.608308], [2.995732, 5.627213, 4.468485], [9.234811, 2.622698, 14.119734], [3.214576, -2.695977, 14.48461], [8.818393, 5.306563, 13.453029], [1.935816, 0.808868, 13.739029], [9.52332, -2.428388, 12.841714], [2.11968, 3.758107, 13.088032], [9.108067, 0.399212, 12.166861], [2.173405, 6.484977, 12.114638], [9.149803, 3.310445, 11.385105], [2.368373, -1.250373, 11.799865], [9.131548, 6.068365, 10.521664], [2.163689, 1.643477, 11.027747], [9.245379, -1.686016, 10.148025], [2.238197, 4.42677, 10.149134], [9.147398, 1.220052, 9.398412], [2.14282, 7.341031, 9.404712], [9.23004, 3.985812, 8.508471], [2.254998, -0.435994, 9.018596], [9.021321, 6.909428, 7.767513], [2.246547, 2.312736, 8.168959], [9.224821, -0.830659, 7.428077], [2.253284, 5.238781, 7.387419], [9.280416, 1.895446, 6.478117], [1.801562, 8.06028, 6.613477], [9.486478, 4.912944, 5.755828], [2.563464, 0.368807, 6.100972], [8.233487, 8.380022, 5.094862], [2.123191, 3.057695, 5.444579], [3.636183, 0.000852, 15.134677], [5.869285, 6.117134, 14.899033], [2.97773, 2.890001, 15.839815], [5.716437, -1.542264, 15.559052], [3.358178, 5.715982, 16.465487], [5.60312, 1.201743, 16.435564], [3.326389, -1.972769, 17.228992], [5.468871, 4.092404, 16.881392], [3.279088, 0.801487, 18.03052], [5.645372, -3.644617, 17.665686], [3.20285, 3.699068, 18.543052], [5.592375, -0.8182, 18.444051], [3.316062, -4.032893, 19.330589], [5.593123, 2.079504, 19.083396], [5.81689, 3.756432, 0.513495], [8.100516, 9.847237, 0.238514], [5.819615, 6.598244, 1.146595], [8.18181, 2.080908, 1.00429], [5.75667, 9.479281, 1.855489], [8.182505, 5.029379, 1.678433], [5.965781, 1.653746, 2.713294], [8.046447, 7.857282, 2.327845], [5.764578, 4.536533, 3.120159], [8.064995, 0.075178, 3.125787], [5.646883, 7.24425, 3.998199], [8.491545, 2.919198, 3.770982], [5.557703, -0.461907, 4.611399], [7.664532, 5.723561, 4.501267], [4.593657, 2.618857, 14.117133], [7.852346, -2.692033, 14.47598], [4.181316, 5.308195, 13.451162], [6.570878, 0.803337, 13.74253], [4.884023, -2.432085, 12.834269], [6.755347, 3.753097, 13.090255], [4.472589, 0.397016, 12.1737], [6.809858, 6.481327, 12.120929], [4.50723, 3.314076, 11.380218], [7.005375, -1.24968, 11.800581], [4.490922, 6.070359, 10.520973], [6.79526, 1.64927, 11.027044], [4.609495, -1.674882, 10.135328], [6.880521, 4.425128, 10.160157], [4.510684, 1.210153, 9.393413], [6.772305, 7.342421, 9.420274], [4.59281, 4.000492, 8.516439], [6.90259, -0.423584, 9.021734], [4.357774, 6.925637, 7.730813], [6.861652, 2.328461, 8.170171], [4.585443, -0.817592, 7.439328], [6.892625, 5.277584, 7.417244], [4.636867, 1.917491, 6.413031], [6.494898, 8.090489, 6.709359], [4.834083, 4.89972, 5.801354], [7.189835, 0.366453, 6.109115], [3.522027, 8.371357, 5.100771], [6.80575, 3.093672, 5.464735]]}}, {"cell": "Σ13(31-40) tilt boundary with one Ir", "site": "interstitial, 12 neighbours at 2.52–3.32 Å and the next at 3.73", "energy_from_the_grain_eV": -0.505, "k_mesh": [4, 3, 2], "energy_eV": -292429.4318619838, "stress_GPa": [[-3.6059, -0.0302, -0.3461], [-0.0302, -1.297, -0.1041], [-0.3461, -0.1041, -2.1903]], "total_site_moment_bohr_magnetons": 0.0, "start_made_by": "relaxation in the learned potential PET-MAD", "start_angstrom": {"symbols": ["Ti", "Ti", "Ti", "Ti", "Ti", "Ti", "Ti", "Ti", "Ti", "Ti", "Ti", "Ti", "Ti", "Ti", "Ti", "Ti", "Ti", "Ti", "Ti", "Ti", "Ti", "Ti", "Ti", "Ti", "Ti", "Ti", "Ti", "Ti", "Ti", "Ti", "Ti", "Ti", "Ti", "Ti", "Ti", "Ti", "Ti", "Ti", "Ti", "Ti", "Ti", "Ti", "Ti", "Ti", "Ti", "Ti", "Ti", "Ti", "Ti", "Ti", "Ti", "Ti", "Ti", "Ti", "Ti", "Ti", "Ti", "Ti", "Ti", "Ti", "Ti", "Ti", "Ti", "Ti", "Ti", "Ti", "Ti", "Ti", "Ti", "Ti", "Ti", "Ti", "Ti", "Ti", "Ti", "Ti", "Ti", "Ti", "Ti", "Ti", "Ti", "Ti", "Ti", "Ti", "Ti", "Ti", "Ti", "Ti", "Ti", "Ti", "Ti", "Ti", "Ti", "Ti", "Ti", "Ti", "Ti", "Ti", "Ti", "Ti", "Ti", "Ti", "Ti", "Ti", "Ti", "Ti", "Ti", "Ti", "Ti", "Ti", "Ti", "Ti", "Ir"], "cell": [[9.2738, 0.0, 0.0], [0.0, 10.582654, 0.0], [2.086605, -4.938572, 19.524311]], "positions": [[8.22168, 0.031183, 15.048263], [10.321541, 6.447401, 14.984096], [7.935963, 2.980079, 15.772464], [10.300773, -1.405164, 15.507995], [8.031221, 5.726281, 16.496777], [10.250706, 1.31701, 16.345577], [7.952543, -2.029344, 17.142997], [10.235662, 4.155667, 17.3171], [7.960333, 0.837636, 17.897394], [10.285955, -3.59081, 17.763854], [7.87864, 3.672338, 18.610254], [10.218078, -0.815101, 18.381017], [7.967847, -4.056472, 19.292309], [10.303911, 2.067205, 19.089923], [1.17561, 3.644828, 0.460426], [3.522736, 9.847913, 0.321604], [1.200507, 6.553481, 1.202173], [3.569299, 2.08664, 0.995232], [1.137414, 9.398163, 1.978974], [3.492581, 4.953192, 1.533443], [1.284798, 1.618695, 2.681203], [3.457151, 7.75024, 2.32025], [1.155966, 4.478225, 3.113013], [3.406777, 0.046765, 3.149201], [1.040497, 7.234637, 4.023338], [3.786071, 2.855508, 3.691795], [0.898202, -0.428994, 4.651881], [3.120776, 5.707642, 4.369667], [10.651619, 3.752745, 14.795416], [3.148008, -2.658969, 14.456006], [8.775347, 5.282575, 13.395094], [1.767545, 0.852706, 13.66587], [9.424139, -2.42745, 12.79107], [2.039925, 3.605461, 12.538222], [9.026137, 0.29516, 11.967798], [2.025471, 6.425115, 12.184211], [9.034633, 3.293815, 11.122471], [2.291379, -1.29428, 11.773776], [9.067315, 6.051477, 10.498396], [2.114267, 1.567224, 10.87348], [9.184733, -1.733258, 10.062407], [2.193148, 4.403439, 9.99935], [9.094346, 1.19983, 9.263204], [2.102825, 7.306354, 9.414178], [9.176429, 4.031572, 8.413854], [2.220926, -0.457356, 8.969681], [8.991066, 6.906526, 7.745625], [2.209834, 2.340659, 8.09758], [9.197664, -0.831611, 7.371652], [2.265826, 5.279501, 7.297026], [9.245892, 1.918579, 6.380478], [1.862583, 8.09618, 6.723138], [9.438535, 4.891451, 5.768171], [2.538107, 0.370487, 6.117879], [8.152823, 8.375972, 5.078006], [2.152497, 3.054544, 5.399061], [3.595345, 0.021487, 15.161634], [5.810002, 6.105262, 14.919453], [3.266892, 2.717712, 16.46765], [5.65663, -1.555585, 15.542181], [3.316733, 5.640521, 16.498748], [5.692027, 1.233343, 16.33297], [3.29252, -2.086442, 17.196904], [5.628884, 4.129286, 16.903812], [3.322349, 0.643443, 18.010125], [5.651958, -3.685507, 17.669519], [3.339589, 3.781243, 18.797036], [5.616285, -0.876724, 18.367825], [3.320579, -4.068738, 19.356298], [5.597623, 2.04485, 19.035043], [5.827057, 3.703759, 0.420341], [8.099092, 9.834071, 0.393001], [5.828492, 6.58109, 1.12352], [8.182145, 2.094537, 1.03569], [5.761838, 9.393147, 1.945903], [8.132547, 4.961181, 1.562478], [5.912147, 1.618233, 2.664661], [8.092608, 7.759616, 2.35833], [5.788195, 4.492508, 3.095876], [8.029184, 0.047486, 3.172424], [5.673977, 7.23872, 3.996562], [8.412496, 2.853846, 3.702387], [5.528551, -0.425278, 4.656863], [7.75293, 5.704981, 4.381274], [4.299964, 2.560469, 14.071521], [7.750298, -2.680243, 14.411658], [4.002499, 5.240308, 13.533813], [6.414964, 0.717329, 13.690782], [4.789415, -2.469095, 12.814387], [6.61151, 3.724634, 13.155661], [4.357048, 0.380637, 12.153261], [6.722851, 6.403064, 12.116446], [4.492783, 3.274116, 11.310753], [6.895728, -1.31052, 11.727108], [4.382651, 6.044355, 10.623736], [6.753973, 1.615858, 11.027721], [4.539826, -1.673851, 10.109111], [6.794669, 4.459596, 10.097102], [4.496919, 1.212091, 9.333021], [6.696486, 7.286116, 9.419948], [4.557548, 4.034043, 8.469914], [6.865879, -0.446752, 9.006526], [4.358032, 6.894704, 7.779807], [6.837313, 2.353924, 8.163094], [4.56379, -0.827263, 7.405627], [6.897292, 5.28249, 7.30416], [4.615626, 1.924803, 6.413347], [6.484835, 8.097946, 6.731323], [4.797461, 4.89016, 5.78054], [7.162154, 0.381368, 6.142437], [3.529125, 8.378872, 5.07068], [6.782062, 3.064852, 5.418022], [8.770779, 2.363017, 13.522113]]}, "relaxed_by_dft_angstrom": {"symbols": ["Ti", "Ti", "Ti", "Ti", "Ti", "Ti", "Ti", "Ti", "Ti", "Ti", "Ti", "Ti", "Ti", "Ti", "Ti", "Ti", "Ti", "Ti", "Ti", "Ti", "Ti", "Ti", "Ti", "Ti", "Ti", "Ti", "Ti", "Ti", "Ti", "Ti", "Ti", "Ti", "Ti", "Ti", "Ti", "Ti", "Ti", "Ti", "Ti", "Ti", "Ti", "Ti", "Ti", "Ti", "Ti", "Ti", "Ti", "Ti", "Ti", "Ti", "Ti", "Ti", "Ti", "Ti", "Ti", "Ti", "Ti", "Ti", "Ti", "Ti", "Ti", "Ti", "Ti", "Ti", "Ti", "Ti", "Ti", "Ti", "Ti", "Ti", "Ti", "Ti", "Ti", "Ti", "Ti", "Ti", "Ti", "Ti", "Ti", "Ti", "Ti", "Ti", "Ti", "Ti", "Ti", "Ti", "Ti", "Ti", "Ti", "Ti", "Ti", "Ti", "Ti", "Ti", "Ti", "Ti", "Ti", "Ti", "Ti", "Ti", "Ti", "Ti", "Ti", "Ti", "Ti", "Ti", "Ti", "Ti", "Ti", "Ti", "Ti", "Ti", "Ir"], "cell": [[9.2738, 0.0, 0.0], [0.0, 10.582654, 0.0], [2.086605, -4.938572, 19.524311]], "positions": [[8.227387, 0.05126, 15.031791], [10.358813, 6.557993, 14.928104], [7.782125, 2.941359, 15.740666], [10.309746, -1.332284, 15.525172], [8.070737, 5.668144, 16.379995], [10.212675, 1.3602, 16.384363], [7.972786, -2.037418, 17.145525], [10.178451, 4.098936, 17.29277], [7.955137, 0.807625, 17.93615], [10.280337, -3.625082, 17.743801], [7.83175, 3.648016, 18.602977], [10.218862, -0.822868, 18.404685], [7.958496, -4.101269, 19.281805], [10.266886, 2.054356, 19.159288], [1.172832, 3.640513, 0.469493], [3.48782, 9.817917, 0.313039], [1.199735, 6.545866, 1.216491], [3.574212, 2.057606, 0.978669], [1.124056, 9.39098, 1.958316], [3.496812, 4.916117, 1.541255], [1.296691, 1.612157, 2.663329], [3.447038, 7.74131, 2.348779], [1.157531, 4.480223, 3.126557], [3.406455, 0.033969, 3.140027], [1.050523, 7.234897, 4.067941], [3.79213, 2.831554, 3.687053], [0.909256, -0.440423, 4.641401], [3.143484, 5.687242, 4.361014], [10.318717, 3.847369, 14.859834], [3.153387, -2.575077, 14.456334], [8.737534, 5.420587, 13.384087], [1.790283, 0.911081, 13.721081], [9.44997, -2.386951, 12.790403], [2.188133, 3.684888, 12.624284], [9.034279, 0.291557, 11.994547], [2.049505, 6.440902, 12.179905], [9.089225, 3.327712, 11.217312], [2.294161, -1.251909, 11.791459], [9.094607, 6.05896, 10.479], [2.111113, 1.613256, 10.906082], [9.174178, -1.72708, 10.047233], [2.231166, 4.389464, 10.011568], [9.105052, 1.222996, 9.267582], [2.130832, 7.321535, 9.436373], [9.205646, 4.018775, 8.409732], [2.209798, -0.43832, 8.989126], [9.007094, 6.909434, 7.7601], [2.222444, 2.331906, 8.073841], [9.191325, -0.816686, 7.373207], [2.275318, 5.298901, 7.297726], [9.25307, 1.917335, 6.363742], [1.89085, 8.104853, 6.760808], [9.442041, 4.882832, 5.784346], [2.544765, 0.356251, 6.100458], [8.159968, 8.354109, 5.10648], [2.159265, 3.040228, 5.394197], [3.62313, 0.064679, 15.148427], [5.840719, 6.060212, 14.875206], [3.153997, 2.750265, 16.152514], [5.652077, -1.576903, 15.57727], [3.3077, 5.642479, 16.481906], [5.643352, 1.224715, 16.37913], [3.28077, -2.081927, 17.208341], [5.53814, 4.104006, 16.890686], [3.293082, 0.702914, 18.008023], [5.670905, -3.702934, 17.628009], [3.305641, 3.682165, 18.723603], [5.608596, -0.903112, 18.376282], [3.32906, -4.104441, 19.318036], [5.591298, 2.016542, 19.066104], [5.834489, 3.658795, 0.434577], [8.086263, 9.811284, 0.396693], [5.818715, 6.568587, 1.160515], [8.201329, 2.056105, 1.022526], [5.744239, 9.371189, 1.94379], [8.120532, 4.9374, 1.580917], [5.921312, 1.603123, 2.639863], [8.090025, 7.745331, 2.404074], [5.787517, 4.477989, 3.117776], [8.028243, 0.036528, 3.182405], [5.681757, 7.2222, 4.024737], [8.413527, 2.838238, 3.68946], [5.532441, -0.435081, 4.647284], [7.76688, 5.682003, 4.392371], [4.498315, 2.630565, 14.095257], [7.726624, -2.644968, 14.411112], [3.923072, 5.303191, 13.617049], [6.401945, 0.715731, 13.717675], [4.794977, -2.454046, 12.80455], [6.66096, 3.754607, 13.10648], [4.365326, 0.41036, 12.13501], [6.737813, 6.424777, 12.089524], [4.54095, 3.272807, 11.292161], [6.891536, -1.29688, 11.713991], [4.394014, 6.016463, 10.625266], [6.777439, 1.612501, 11.00197], [4.526696, -1.681269, 10.109591], [6.84132, 4.466275, 10.065952], [4.484726, 1.215679, 9.337526], [6.706839, 7.304224, 9.426956], [4.578284, 4.019945, 8.449099], [6.850717, -0.433398, 8.993162], [4.372733, 6.881482, 7.806188], [6.846598, 2.350352, 8.143098], [4.54164, -0.831045, 7.405539], [6.912699, 5.287224, 7.30486], [4.624953, 1.901919, 6.403964], [6.497776, 8.096755, 6.755071], [4.793996, 4.873493, 5.796262], [7.164264, 0.365611, 6.129517], [3.544832, 8.354453, 5.086402], [6.778072, 3.039738, 5.409476], [8.817071, 2.285663, 13.522912]]}}, {"cell": "clean (10-11) twin boundary", "k_mesh": [4, 6, 1], "energy_eV": -210366.14538684112, "stress_GPa": [[1.9174, 0.0083, -0.1148], [0.0083, -0.379, 0.297], [-0.1148, 0.297, -0.4918]], "total_site_moment_bohr_magnetons": 0.0, "start_made_by": "relaxation in the learned potential PET-MAD", "start_angstrom": {"symbols": ["Ti", "Ti", "Ti", "Ti", "Ti", "Ti", "Ti", "Ti", "Ti", "Ti", "Ti", "Ti", "Ti", "Ti", "Ti", "Ti", "Ti", "Ti", "Ti", "Ti", "Ti", "Ti", "Ti", "Ti", "Ti", "Ti", "Ti", "Ti", "Ti", "Ti", "Ti", "Ti", "Ti", "Ti", "Ti", "Ti", "Ti", "Ti", "Ti", "Ti", "Ti", "Ti", "Ti", "Ti", "Ti", "Ti", "Ti", "Ti", "Ti", "Ti", "Ti", "Ti", "Ti", "Ti", "Ti", "Ti", "Ti", "Ti", "Ti", "Ti", "Ti", "Ti", "Ti", "Ti", "Ti", "Ti", "Ti", "Ti", "Ti", "Ti", "Ti", "Ti", "Ti", "Ti", "Ti", "Ti", "Ti", "Ti", "Ti", "Ti", "Ti", "Ti", "Ti", "Ti"], "cell": [[8.8053, -0.0, 0.0], [-1.46755, 5.287906, 0.0], [-0.073378, 0.969449, 31.313173]], "positions": [[3.486124, 5.436102, 23.640529], [3.490704, 1.723911, 25.576501], [2.013436, 4.234139, 25.853377], [0.542851, 2.951038, 27.968863], [3.483304, 5.728514, 27.950425], [2.016021, 4.259084, 30.094539], [0.551189, 1.717879, 30.318815], [3.560421, 4.540173, 1.024664], [2.095589, 1.998968, 1.24894], [0.628306, 0.529538, 3.393053], [3.568759, 3.307015, 3.374616], [2.098174, 2.023913, 5.490102], [3.556006, 4.534141, 5.766978], [0.625486, 0.82195, 7.702949], [2.029194, 2.969499, 23.308551], [0.556047, 1.35005, 21.420337], [3.504996, 4.187497, 21.060325], [2.030999, 2.549173, 19.199311], [2.048123, 5.394744, 18.825165], [3.50841, 3.748591, 16.974285], [2.059592, 1.309107, 16.595718], [2.052018, 4.948945, 14.74776], [0.6032, 2.509461, 14.369194], [2.063487, 0.863308, 12.518314], [2.080611, 3.708879, 12.144168], [0.606614, 2.070555, 10.283154], [3.555563, 4.908002, 9.923141], [2.082416, 3.288553, 8.034928], [6.421224, 5.436102, 23.640529], [6.425804, 1.723911, 25.576501], [4.948536, 4.234139, 25.853377], [3.477951, 2.951038, 27.968863], [6.418404, 5.728514, 27.950425], [4.951121, 4.259084, 30.094539], [3.486289, 1.717879, 30.318815], [6.495521, 4.540173, 1.024664], [5.030689, 1.998968, 1.24894], [3.563406, 0.529538, 3.393053], [6.503859, 3.307015, 3.374616], [5.033274, 2.023913, 5.490102], [6.491106, 4.534141, 5.766978], [3.560586, 0.82195, 7.702949], [4.964294, 2.969499, 23.308551], [3.491147, 1.35005, 21.420337], [6.440096, 4.187497, 21.060325], [4.966099, 2.549173, 19.199311], [4.983223, 5.394744, 18.825165], [6.44351, 3.748591, 16.974285], [4.994692, 1.309107, 16.595718], [4.987118, 4.948945, 14.74776], [3.5383, 2.509461, 14.369194], [4.998587, 0.863308, 12.518314], [5.015711, 3.708879, 12.144168], [3.541714, 2.070555, 10.283154], [6.490663, 4.908002, 9.923141], [5.017516, 3.288553, 8.034928], [0.551024, 5.436102, 23.640529], [0.555604, 1.723911, 25.576501], [-0.921664, 4.234139, 25.853377], [6.413051, 2.951038, 27.968863], [0.548204, 5.728514, 27.950425], [-0.919079, 4.259084, 30.094539], [6.421389, 1.717879, 30.318815], [0.625321, 4.540173, 1.024664], [7.965789, 1.998968, 1.24894], [6.498506, 0.529538, 3.393053], [0.633659, 3.307015, 3.374616], [7.968374, 2.023913, 5.490102], [0.620906, 4.534141, 5.766978], [6.495686, 0.82195, 7.702949], [7.899394, 2.969499, 23.308551], [6.426247, 1.35005, 21.420337], [0.569896, 4.187497, 21.060325], [7.901199, 2.549173, 19.199311], [-0.886977, 5.394744, 18.825165], [0.57331, 3.748591, 16.974285], [7.929792, 1.309107, 16.595718], [-0.883082, 4.948945, 14.74776], [6.4734, 2.509461, 14.369194], [7.933687, 0.863308, 12.518314], [-0.854489, 3.708879, 12.144168], [6.476814, 2.070555, 10.283154], [0.620463, 4.908002, 9.923141], [-0.852684, 3.288553, 8.034928]]}, "relaxed_by_dft_angstrom": {"symbols": ["Ti", "Ti", "Ti", "Ti", "Ti", "Ti", "Ti", "Ti", "Ti", "Ti", "Ti", "Ti", "Ti", "Ti", "Ti", "Ti", "Ti", "Ti", "Ti", "Ti", "Ti", "Ti", "Ti", "Ti", "Ti", "Ti", "Ti", "Ti", "Ti", "Ti", "Ti", "Ti", "Ti", "Ti", "Ti", "Ti", "Ti", "Ti", "Ti", "Ti", "Ti", "Ti", "Ti", "Ti", "Ti", "Ti", "Ti", "Ti", "Ti", "Ti", "Ti", "Ti", "Ti", "Ti", "Ti", "Ti", "Ti", "Ti", "Ti", "Ti", "Ti", "Ti", "Ti", "Ti", "Ti", "Ti", "Ti", "Ti", "Ti", "Ti", "Ti", "Ti", "Ti", "Ti", "Ti", "Ti", "Ti", "Ti", "Ti", "Ti", "Ti", "Ti", "Ti", "Ti"], "cell": [[8.8053, 0.0, 0.0], [-1.46755, 5.287906, 0.0], [-0.073378, 0.969449, 31.313173]], "positions": [[3.495286, 5.414456, 23.63594], [3.494652, 1.707471, 25.536297], [2.023453, 4.215751, 25.852533], [0.554068, 2.956346, 27.962268], [3.489871, 5.748814, 27.931642], [2.02027, 4.261156, 30.074581], [0.552258, 1.728696, 30.354635], [3.559352, 4.529356, 0.988843], [2.09134, 1.996896, 1.268897], [0.621739, 0.509238, 3.411836], [3.557542, 3.301706, 3.381211], [2.088157, 2.042301, 5.490946], [3.552058, 4.550581, 5.807181], [0.616324, 0.843596, 7.707539], [2.031868, 2.946477, 23.2965], [0.565775, 1.336462, 21.414758], [3.506016, 4.17412, 21.056302], [2.039961, 2.541914, 19.194436], [2.046486, 5.387071, 18.822816], [3.515363, 3.746804, 16.9704], [2.055124, 1.305577, 16.597514], [2.056486, 4.952475, 14.745965], [0.596247, 2.511248, 14.373079], [2.065124, 0.870981, 12.520663], [2.071649, 3.716138, 12.149042], [0.605594, 2.083932, 10.287177], [3.545835, 4.92159, 9.92872], [2.079742, 3.311575, 8.046978], [6.430386, 5.414456, 23.63594], [6.429752, 1.707471, 25.536297], [4.958553, 4.215751, 25.852533], [3.489168, 2.956346, 27.962268], [6.424971, 5.748814, 27.931642], [4.95537, 4.261156, 30.074581], [3.487358, 1.728696, 30.354635], [6.494452, 4.529356, 0.988843], [5.02644, 1.996896, 1.268897], [3.556839, 0.509238, 3.411836], [6.492642, 3.301706, 3.381211], [5.023257, 2.042301, 5.490946], [6.487158, 4.550581, 5.807181], [3.551424, 0.843596, 7.707539], [4.966968, 2.946477, 23.2965], [3.500875, 1.336462, 21.414758], [6.441116, 4.17412, 21.056302], [4.975061, 2.541914, 19.194436], [4.981586, 5.387071, 18.822816], [6.450463, 3.746804, 16.9704], [4.990224, 1.305577, 16.597514], [4.991586, 4.952475, 14.745965], [3.531347, 2.511248, 14.373079], [5.000224, 0.870981, 12.520663], [5.006749, 3.716138, 12.149042], [3.540694, 2.083932, 10.287177], [6.480935, 4.92159, 9.92872], [5.014842, 3.311575, 8.046978], [0.560186, 5.414456, 23.63594], [0.559552, 1.707471, 25.536297], [-0.911647, 4.215751, 25.852533], [6.424268, 2.956346, 27.962268], [0.554771, 5.748814, 27.931642], [-0.91483, 4.261156, 30.074581], [6.422458, 1.728696, 30.354635], [0.624252, 4.529356, 0.988843], [7.96154, 1.996896, 1.268897], [6.491939, 0.509238, 3.411836], [0.622442, 3.301706, 3.381211], [7.958357, 2.042301, 5.490946], [0.616958, 4.550581, 5.807181], [6.486524, 0.843596, 7.707539], [7.902068, 2.946477, 23.2965], [6.435975, 1.336462, 21.414758], [0.570916, 4.17412, 21.056302], [7.910161, 2.541914, 19.194436], [-0.888614, 5.387071, 18.822816], [0.580263, 3.746804, 16.9704], [7.925324, 1.305577, 16.597514], [-0.878614, 4.952475, 14.745965], [6.466447, 2.511248, 14.373079], [7.935324, 0.870981, 12.520663], [-0.863451, 3.716138, 12.149042], [6.475794, 2.083932, 10.287177], [0.610735, 4.92159, 9.92872], [-0.855358, 3.311575, 8.046978]]}}, {"cell": "(10-11) twin boundary with one Ir", "site": "in place of one Ti, 0.6 Å from site 2, with like sites only 2.94 Å apart, 8 neighbours at 2.58–2.77 Å and the next at 3.24", "energy_from_the_grain_eV": -0.675, "k_mesh": [4, 6, 1], "energy_eV": -219812.53656124667, "stress_GPa": [[2.2058, -0.2151, -0.1262], [-0.2151, 0.0075, 0.3312], [-0.1262, 0.3312, -0.0174]], "total_site_moment_bohr_magnetons": 0.0, "start_made_by": "relaxation in the learned potential PET-MAD", "start_angstrom": {"symbols": ["Ti", "Ti", "Ti", "Ti", "Ti", "Ti", "Ti", "Ti", "Ti", "Ti", "Ti", "Ti", "Ti", "Ti", "Ti", "Ti", "Ti", "Ti", "Ti", "Ti", "Ti", "Ti", "Ti", "Ti", "Ti", "Ti", "Ti", "Ti", "Ti", "Ti", "Ti", "Ti", "Ti", "Ti", "Ti", "Ti", "Ti", "Ti", "Ti", "Ti", "Ti", "Ti", "Ti", "Ti", "Ti", "Ti", "Ti", "Ti", "Ti", "Ti", "Ti", "Ti", "Ti", "Ti", "Ti", "Ti", "Ti", "Ti", "Ti", "Ti", "Ti", "Ti", "Ti", "Ti", "Ti", "Ti", "Ir", "Ti", "Ti", "Ti", "Ti", "Ti", "Ti", "Ti", "Ti", "Ti", "Ti", "Ti", "Ti", "Ti", "Ti", "Ti", "Ti", "Ti"], "cell": [[8.8053, 0.0, 0.0], [-1.46755, 5.287906, 0.0], [-0.073378, 0.969449, 31.313173]], "positions": [[3.469101, 5.416446, 23.650234], [3.477929, 1.706943, 25.569892], [2.005138, 4.213231, 25.878434], [0.527852, 2.95713, 28.002404], [3.470119, 5.750366, 27.988032], [1.971454, 4.258328, 30.121565], [0.546765, 1.730426, 30.407934], [3.525653, 4.548231, 1.005891], [2.188785, 2.009102, 1.301544], [0.599289, 0.673635, 3.402453], [3.912633, 3.31885, 3.385114], [2.193396, 2.051386, 5.47371], [3.516502, 4.568232, 5.78711], [0.624416, 0.828882, 7.680087], [2.007787, 2.945439, 23.318638], [0.542479, 1.337423, 21.426865], [3.481175, 4.173425, 21.068328], [2.015327, 2.542865, 19.198168], [2.020632, 5.385439, 18.829877], [3.491027, 3.746872, 16.968388], [2.029524, 1.302778, 16.596783], [2.034147, 4.951773, 14.736629], [0.569002, 2.508288, 14.367656], [2.040517, 0.870732, 12.511246], [2.047233, 3.710293, 12.138265], [0.581599, 2.081193, 10.26183], [3.520098, 4.915976, 9.892904], [2.025286, 3.307691, 8.001662], [6.40725, 5.415478, 23.654161], [6.401957, 1.70905, 25.556556], [4.930615, 4.220649, 25.874153], [3.462133, 2.962231, 27.999651], [6.396284, 5.749336, 27.972092], [4.930612, 4.242062, 30.137916], [3.424749, 1.732781, 30.400638], [6.442234, 4.519276, 1.05936], [5.066421, 2.022495, 1.360078], [3.562691, 0.507103, 3.416905], [7.418661, 3.27073, 3.399373], [5.072616, 2.072467, 5.423913], [6.45517, 4.532476, 5.762296], [3.498422, 0.840302, 7.673718], [4.940795, 2.946425, 23.316833], [3.475688, 1.337895, 21.425162], [6.415977, 4.17377, 21.069508], [4.951384, 2.542423, 19.198886], [4.957069, 5.385306, 18.830228], [6.425854, 3.746682, 16.965958], [4.96507, 1.302906, 16.598971], [4.965816, 4.951852, 14.734312], [3.507889, 2.507026, 14.368408], [4.971375, 0.869656, 12.495015], [4.977285, 3.713632, 12.134525], [3.513247, 2.084181, 10.254123], [6.448012, 4.915779, 9.90172], [4.978303, 3.298959, 7.9968], [0.53648, 5.416085, 23.660936], [0.531012, 1.708105, 25.566169], [-0.939108, 4.215023, 25.877894], [6.393804, 2.961683, 27.984249], [0.535631, 5.747759, 27.950094], [-0.933527, 4.279147, 30.102267], [6.412727, 1.721677, 30.365213], [0.514962, 4.510892, 1.146808], [7.951673, 1.976062, 1.219099], [6.556948, 0.50764, 3.434293], [1.258085, 3.288412, 3.393605], [7.972777, 2.012813, 5.549673], [0.504427, 4.543743, 5.647298], [6.473121, 0.839519, 7.691029], [7.879187, 2.946056, 23.316851], [6.411905, 1.338529, 21.426311], [0.546867, 4.173262, 21.0729], [7.886046, 2.542648, 19.199326], [-0.913395, 5.385548, 18.830211], [0.555971, 3.746613, 16.96783], [7.89954, 1.303047, 16.597729], [-0.9049, 4.950899, 14.735882], [6.43922, 2.507057, 14.363114], [7.912372, 0.868844, 12.502215], [-0.889329, 3.710348, 12.134438], [6.446135, 2.081811, 10.265289], [0.589728, 4.912901, 9.926722], [-0.872339, 3.323423, 8.027601]]}, "relaxed_by_dft_angstrom": {"symbols": ["Ti", "Ti", "Ti", "Ti", "Ti", "Ti", "Ti", "Ti", "Ti", "Ti", "Ti", "Ti", "Ti", "Ti", "Ti", "Ti", "Ti", "Ti", "Ti", "Ti", "Ti", "Ti", "Ti", "Ti", "Ti", "Ti", "Ti", "Ti", "Ti", "Ti", "Ti", "Ti", "Ti", "Ti", "Ti", "Ti", "Ti", "Ti", "Ti", "Ti", "Ti", "Ti", "Ti", "Ti", "Ti", "Ti", "Ti", "Ti", "Ti", "Ti", "Ti", "Ti", "Ti", "Ti", "Ti", "Ti", "Ti", "Ti", "Ti", "Ti", "Ti", "Ti", "Ti", "Ti", "Ti", "Ti", "Ir", "Ti", "Ti", "Ti", "Ti", "Ti", "Ti", "Ti", "Ti", "Ti", "Ti", "Ti", "Ti", "Ti", "Ti", "Ti", "Ti", "Ti"], "cell": [[8.8053, 0.0, 0.0], [-1.46755, 5.287906, 0.0], [-0.073378, 0.969449, 31.313173]], "positions": [[3.467364, 5.407808, 23.65167], [3.475126, 1.702392, 25.564326], [2.000327, 4.207006, 25.876126], [0.523959, 2.948421, 27.994749], [3.466035, 5.74294, 27.974254], [1.955979, 4.263566, 30.113899], [0.574756, 1.716539, 30.382896], [3.533585, 4.564039, 0.99317], [2.227527, 2.007615, 1.277031], [0.635394, 0.732126, 3.403999], [3.814154, 3.347888, 3.381749], [2.234068, 2.053129, 5.48594], [3.535973, 4.597814, 5.806421], [0.642696, 0.847744, 7.686054], [2.009876, 2.935008, 23.315466], [0.54129, 1.327351, 21.426319], [3.481306, 4.163328, 21.069232], [2.01367, 2.534566, 19.199193], [2.01999, 5.378983, 18.832763], [3.486047, 3.742003, 16.97169], [2.026096, 1.298998, 16.597022], [2.030122, 4.952206, 14.73673], [0.563116, 2.51027, 14.373487], [2.036912, 0.877873, 12.519633], [2.041207, 3.712457, 12.137556], [0.568658, 2.08548, 10.26824], [3.531006, 4.928729, 9.892891], [2.020283, 3.322682, 8.022467], [6.406775, 5.407678, 23.650996], [6.405174, 1.703127, 25.553725], [4.930349, 4.212748, 25.874001], [3.451636, 2.952134, 27.99957], [6.387814, 5.7468, 27.979959], [4.906042, 4.234389, 30.133766], [3.450161, 1.719302, 30.398201], [6.438251, 4.501073, 1.008107], [5.130242, 2.024349, 1.367759], [3.583314, 0.530095, 3.408442], [7.261809, 3.276905, 3.387989], [5.127217, 2.082135, 5.400311], [6.449807, 4.527648, 5.802108], [3.508979, 0.830873, 7.67455], [4.941417, 2.938579, 23.31533], [3.476473, 1.326859, 21.4262], [6.416341, 4.164155, 21.069314], [4.951174, 2.534971, 19.200668], [4.955384, 5.377472, 18.830543], [6.422646, 3.742424, 16.965611], [4.959966, 1.299645, 16.603067], [4.962204, 4.953716, 14.741994], [3.505979, 2.50999, 14.373969], [4.95864, 0.872079, 12.497849], [4.972406, 3.719231, 12.146103], [3.508705, 2.096242, 10.253861], [6.441606, 4.92229, 9.904612], [4.966636, 3.297482, 7.997792], [0.536121, 5.405057, 23.659598], [0.53054, 1.707702, 25.558854], [-0.94618, 4.215712, 25.880866], [6.383766, 2.957284, 27.9794], [0.530707, 5.741543, 27.9492], [-0.942436, 4.262449, 30.083047], [6.422416, 1.723642, 30.351944], [0.514693, 4.531539, 1.13836], [7.997511, 1.947317, 1.209436], [6.607176, 0.498227, 3.414988], [1.229875, 3.295998, 3.391852], [7.996581, 1.996897, 5.556179], [0.509, 4.557418, 5.665734], [6.494593, 0.855276, 7.716771], [7.878484, 2.938694, 23.317037], [6.410996, 1.327711, 21.427073], [0.546185, 4.163508, 21.07142], [7.884059, 2.534017, 19.20082], [-0.915777, 5.377384, 18.831359], [0.555089, 3.743623, 16.971167], [7.897717, 1.301472, 16.601346], [-0.912942, 4.950595, 14.73979], [6.43366, 2.506902, 14.361986], [7.907845, 0.876314, 12.502516], [-0.887168, 3.71989, 12.138052], [6.439973, 2.09515, 10.281581], [0.594056, 4.926424, 9.938567], [-0.875745, 3.332756, 8.047638]]}}, {"cell": "(10-11) twin boundary with one Ir", "site": "in place of one Ti, 0.4 Å from site 5, with like sites only 2.82 Å apart, 11 neighbours at 2.59–3.28 Å and the next at 3.51", "energy_from_the_grain_eV": -0.342, "k_mesh": [4, 6, 1], "energy_eV": -219812.20101882968, "stress_GPa": [[2.0428, -0.3785, -0.9987], [-0.3785, 0.4254, 0.1314], [-0.9987, 0.1314, 0.052]], "total_site_moment_bohr_magnetons": 0.0, "start_made_by": "relaxation in the learned potential PET-MAD", "start_angstrom": {"symbols": ["Ti", "Ti", "Ti", "Ti", "Ti", "Ir", "Ti", "Ti", "Ti", "Ti", "Ti", "Ti", "Ti", "Ti", "Ti", "Ti", "Ti", "Ti", "Ti", "Ti", "Ti", "Ti", "Ti", "Ti", "Ti", "Ti", "Ti", "Ti", "Ti", "Ti", "Ti", "Ti", "Ti", "Ti", "Ti", "Ti", "Ti", "Ti", "Ti", "Ti", "Ti", "Ti", "Ti", "Ti", "Ti", "Ti", "Ti", "Ti", "Ti", "Ti", "Ti", "Ti", "Ti", "Ti", "Ti", "Ti", "Ti", "Ti", "Ti", "Ti", "Ti", "Ti", "Ti", "Ti", "Ti", "Ti", "Ti", "Ti", "Ti", "Ti", "Ti", "Ti", "Ti", "Ti", "Ti", "Ti", "Ti", "Ti", "Ti", "Ti", "Ti", "Ti", "Ti", "Ti"], "cell": [[8.8053, 0.0, 0.0], [-1.46755, 5.287906, 0.0], [-0.073378, 0.969449, 31.313173]], "positions": [[3.291068, 5.390344, 23.745212], [3.177946, 1.694224, 25.590189], [1.691421, 4.170416, 25.837379], [0.116763, 2.717641, 27.84337], [3.221155, 5.860254, 27.660508], [1.620023, 4.321555, 30.138706], [0.828717, 1.817216, 30.314807], [3.772142, 4.612229, 1.083648], [2.466807, 2.083607, 1.080098], [0.906757, 0.555174, 3.384199], [3.793159, 3.324874, 3.381619], [2.308001, 2.082097, 5.495516], [3.760601, 4.579067, 5.810147], [0.802115, 0.865775, 7.695023], [1.920096, 2.912712, 23.271254], [0.392319, 1.306676, 21.469143], [3.409433, 4.152005, 21.100973], [1.942393, 2.511889, 19.228702], [2.00407, 5.364162, 18.834183], [3.466567, 3.728856, 16.98328], [2.054528, 1.292721, 16.615565], [2.059314, 4.947124, 14.757998], [0.651289, 2.508095, 14.385771], [2.120973, 0.876268, 12.525676], [2.174217, 3.722037, 12.151028], [0.710104, 2.09932, 10.279808], [3.694771, 4.935999, 9.924132], [2.229373, 3.336195, 8.046033], [6.195964, 5.35983, 23.663598], [6.353055, 1.658957, 25.620538], [4.69528, 4.076959, 25.951039], [2.820944, 3.08852, 28.159814], [6.055652, 5.70616, 28.022225], [4.410649, 4.384246, 30.098408], [3.818988, 1.559853, 30.283237], [6.735291, 4.514462, 0.952835], [5.270122, 2.084416, 1.231242], [3.769918, 0.562003, 3.391683], [6.749875, 3.361911, 3.361398], [5.254403, 2.066439, 5.467071], [6.675968, 4.586579, 5.789798], [3.733388, 0.869271, 7.697748], [4.802565, 2.921438, 23.312009], [3.353995, 1.293368, 21.436616], [6.34656, 4.141717, 21.076164], [4.867722, 2.52033, 19.219912], [4.923932, 5.364505, 18.843242], [6.399483, 3.73215, 16.986865], [4.994693, 1.292236, 16.612441], [4.994264, 4.947059, 14.754185], [3.584848, 2.506704, 14.380052], [5.056589, 0.875477, 12.522855], [5.109812, 3.722092, 12.15182], [3.65243, 2.098713, 10.283834], [6.629408, 4.934129, 9.924773], [5.171055, 3.336121, 8.030174], [0.373665, 5.343128, 23.620641], [0.377343, 1.691334, 25.367198], [-1.228774, 4.239207, 26.02134], [5.950139, 2.909325, 28.137038], [0.480153, 5.619832, 28.026438], [-1.153377, 4.27603, 30.011685], [6.69803, 1.749571, 30.551003], [0.772133, 4.571596, 0.92948], [8.28877, 2.036021, 1.219142], [6.737862, 0.562586, 3.348189], [0.897012, 3.338208, 3.325931], [8.173976, 2.081747, 5.459733], [0.816646, 4.585522, 5.766325], [6.674441, 0.870786, 7.705081], [7.71022, 2.921648, 23.348329], [6.283213, 1.298028, 21.450598], [0.45031, 4.146543, 21.046001], [7.803092, 2.513684, 19.208771], [-0.943685, 5.366926, 18.845841], [0.528444, 3.731062, 16.99408], [7.92598, 1.292336, 16.607885], [-0.874272, 4.946884, 14.757627], [6.519198, 2.50721, 14.381337], [7.993926, 0.875708, 12.524056], [-0.759489, 3.720884, 12.154985], [6.585991, 2.09849, 10.2853], [0.754719, 4.938778, 9.929083], [-0.694139, 3.336624, 8.025272]]}, "relaxed_by_dft_angstrom": {"symbols": ["Ti", "Ti", "Ti", "Ti", "Ti", "Ir", "Ti", "Ti", "Ti", "Ti", "Ti", "Ti", "Ti", "Ti", "Ti", "Ti", "Ti", "Ti", "Ti", "Ti", "Ti", "Ti", "Ti", "Ti", "Ti", "Ti", "Ti", "Ti", "Ti", "Ti", "Ti", "Ti", "Ti", "Ti", "Ti", "Ti", "Ti", "Ti", "Ti", "Ti", "Ti", "Ti", "Ti", "Ti", "Ti", "Ti", "Ti", "Ti", "Ti", "Ti", "Ti", "Ti", "Ti", "Ti", "Ti", "Ti", "Ti", "Ti", "Ti", "Ti", "Ti", "Ti", "Ti", "Ti", "Ti", "Ti", "Ti", "Ti", "Ti", "Ti", "Ti", "Ti", "Ti", "Ti", "Ti", "Ti", "Ti", "Ti", "Ti", "Ti", "Ti", "Ti", "Ti", "Ti"], "cell": [[8.8053, 0.0, 0.0], [-1.46755, 5.287906, 0.0], [-0.073378, 0.969449, 31.313173]], "positions": [[3.283481, 5.390876, 23.738571], [3.222289, 1.70312, 25.629361], [1.701377, 4.172816, 25.835957], [0.225162, 2.781772, 27.902941], [3.240732, 5.773202, 27.720198], [1.644184, 4.304249, 30.171108], [0.794167, 1.814531, 30.320526], [3.739523, 4.653806, 1.077435], [2.487871, 2.055295, 1.088263], [0.877933, 0.563176, 3.362574], [3.789089, 3.337847, 3.373918], [2.30238, 2.086493, 5.489709], [3.734378, 4.581497, 5.799128], [0.79621, 0.865228, 7.696039], [1.930121, 2.902019, 23.298754], [0.403907, 1.310627, 21.473306], [3.404166, 4.149187, 21.112284], [1.957589, 2.509897, 19.216592], [2.012481, 5.35632, 18.834012], [3.469519, 3.728798, 16.971683], [2.043705, 1.290441, 16.611917], [2.056427, 4.950629, 14.753345], [0.640423, 2.509108, 14.386941], [2.108119, 0.881206, 12.521526], [2.158015, 3.723551, 12.150023], [0.694436, 2.101925, 10.275377], [3.68002, 4.940191, 9.91894], [2.20792, 3.343367, 8.03974], [6.199698, 5.359359, 23.65434], [6.314409, 1.657615, 25.606195], [4.727874, 4.101461, 25.890477], [2.941315, 3.036815, 28.178693], [6.118195, 5.726523, 27.97615], [4.522429, 4.384784, 30.116918], [3.780143, 1.520066, 30.2769], [6.68609, 4.549023, 0.985246], [5.287473, 2.107734, 1.295347], [3.755917, 0.559203, 3.399237], [6.771632, 3.359037, 3.373563], [5.245829, 2.072497, 5.454721], [6.66453, 4.578894, 5.795658], [3.71767, 0.871366, 7.692284], [4.809625, 2.913659, 23.293694], [3.355586, 1.295528, 21.419019], [6.367127, 4.133739, 21.075753], [4.872865, 2.524881, 19.224242], [4.921968, 5.361551, 18.839567], [6.405649, 3.732749, 16.983817], [4.988351, 1.291633, 16.619832], [4.9864, 4.951496, 14.750105], [3.576327, 2.507277, 14.376731], [5.043932, 0.879232, 12.513156], [5.096021, 3.725463, 12.151741], [3.634817, 2.105334, 10.277943], [6.611614, 4.937482, 9.920526], [5.149158, 3.336028, 8.024028], [0.39735, 5.341323, 23.62194], [0.393779, 1.65862, 25.445751], [-1.198228, 4.171201, 25.9985], [5.972721, 2.929846, 28.098891], [0.446968, 5.652345, 28.005682], [-1.187369, 4.300718, 30.007919], [6.658034, 1.772984, 30.487655], [0.744488, 4.549786, 0.927556], [8.264466, 2.039455, 1.214562], [6.728566, 0.557805, 3.375285], [0.897508, 3.343699, 3.330329], [8.178012, 2.072632, 5.462333], [0.79013, 4.585018, 5.760831], [6.661496, 0.873043, 7.700532], [7.724278, 2.924913, 23.366067], [6.306612, 1.286517, 21.438403], [0.462595, 4.139647, 21.04454], [7.813089, 2.511827, 19.196196], [-0.94318, 5.364641, 18.858496], [0.527151, 3.735841, 16.990519], [7.925504, 1.289831, 16.604849], [-0.879972, 4.947713, 14.746341], [6.504166, 2.507862, 14.380983], [7.982023, 0.880662, 12.518029], [-0.773663, 3.723648, 12.149894], [6.567285, 2.103181, 10.280872], [0.74173, 4.941462, 9.931297], [-0.709302, 3.336057, 8.027632]]}}, {"cell": "(10-11) twin boundary with one Ir", "site": "in place of one Ti, 0.4 Å from site 3, with like sites only 2.87 Å apart, 8 neighbours at 2.56–2.89 Å and the next at 3.07", "energy_from_the_grain_eV": -0.288, "k_mesh": [4, 6, 1], "energy_eV": -219812.14480513244, "stress_GPa": [[1.9993, -0.3522, -1.331], [-0.3522, 0.4283, 0.1085], [-1.331, 0.1085, 0.1021]], "total_site_moment_bohr_magnetons": 0.0, "start_made_by": "relaxation in the learned potential PET-MAD", "start_angstrom": {"symbols": ["Ti", "Ti", "Ti", "Ti", "Ti", "Ti", "Ti", "Ti", "Ti", "Ti", "Ti", "Ti", "Ti", "Ti", "Ti", "Ti", "Ti", "Ti", "Ti", "Ti", "Ti", "Ti", "Ti", "Ti", "Ti", "Ti", "Ti", "Ti", "Ti", "Ti", "Ti", "Ti", "Ti", "Ti", "Ti", "Ir", "Ti", "Ti", "Ti", "Ti", "Ti", "Ti", "Ti", "Ti", "Ti", "Ti", "Ti", "Ti", "Ti", "Ti", "Ti", "Ti", "Ti", "Ti", "Ti", "Ti", "Ti", "Ti", "Ti", "Ti", "Ti", "Ti", "Ti", "Ti", "Ti", "Ti", "Ti", "Ti", "Ti", "Ti", "Ti", "Ti", "Ti", "Ti", "Ti", "Ti", "Ti", "Ti", "Ti", "Ti", "Ti", "Ti", "Ti", "Ti"], "cell": [[8.8053, 0.0, 0.0], [-1.46755, 5.287906, 0.0], [-0.073378, 0.969449, 31.313173]], "positions": [[3.255474, 5.385732, 23.654086], [3.225632, 1.668318, 25.573733], [1.731978, 4.182865, 25.867046], [0.210232, 2.936533, 27.981146], [3.1426, 5.707173, 28.017641], [1.62806, 4.146851, 30.298434], [0.22151, 1.701088, 30.192533], [3.280186, 4.522732, 1.050394], [2.584987, 1.7843, 1.478046], [0.976717, 0.517181, 3.535469], [4.061533, 3.292929, 3.333293], [2.472132, 2.139043, 5.419979], [3.892283, 4.590024, 5.851729], [0.920264, 0.925262, 7.642912], [1.830704, 2.921595, 23.315037], [0.377896, 1.320396, 21.42385], [3.375285, 4.163183, 21.068235], [1.917011, 2.541019, 19.197805], [1.989857, 5.389937, 18.824731], [3.460928, 3.761641, 16.965537], [2.072908, 1.323019, 16.59176], [2.074885, 4.981075, 14.73349], [0.689807, 2.544419, 14.362142], [2.157148, 0.914062, 12.501208], [2.236476, 3.765338, 12.120591], [0.770368, 2.137222, 10.261761], [3.786705, 4.984953, 9.89186], [2.323408, 3.361738, 8.042246], [6.185386, 5.380672, 23.669025], [6.162576, 1.665398, 25.56453], [4.649746, 4.163411, 25.909068], [3.095028, 2.911854, 28.025794], [6.137115, 5.669346, 27.92672], [4.583282, 4.119264, 30.047565], [3.207145, 1.653, 30.371411], [6.069829, 4.57692, 1.046716], [5.456191, 2.044835, 1.238841], [3.966393, 0.461667, 3.594815], [7.053039, 3.371451, 3.17062], [5.440286, 2.114824, 5.452856], [6.770743, 4.588541, 5.778974], [3.859943, 0.922616, 7.652524], [4.766368, 2.918435, 23.334227], [3.316819, 1.325673, 21.424455], [6.304828, 4.161647, 21.073816], [4.852005, 2.543268, 19.19616], [4.923771, 5.390254, 18.826513], [6.396579, 3.761656, 16.966446], [5.006407, 1.323887, 16.589828], [5.010932, 4.980946, 14.737443], [3.622433, 2.544616, 14.356412], [5.093532, 0.911286, 12.506651], [5.17272, 3.76587, 12.127873], [3.712358, 2.133819, 10.271068], [6.726859, 4.983494, 9.907941], [5.273044, 3.36177, 8.049289], [0.319205, 5.390067, 23.641871], [0.314983, 1.662495, 25.562083], [-1.185556, 4.163206, 25.856208], [6.123767, 2.885287, 28.019505], [0.228593, 5.676473, 28.02234], [-1.413332, 4.19862, 30.27618], [6.23141, 1.586727, 30.415854], [0.099734, 4.590747, 0.965307], [8.425379, 1.750808, 1.276981], [6.775943, 0.517061, 3.39098], [1.106745, 3.381893, 3.211038], [8.30454, 2.135574, 5.417408], [0.915112, 4.573665, 5.825769], [6.812091, 0.910419, 7.690871], [7.705935, 2.91649, 23.306546], [6.246031, 1.323316, 21.429279], [0.441621, 4.162402, 21.060189], [7.783733, 2.54265, 19.200739], [-0.9495, 5.38975, 18.823431], [0.527148, 3.760884, 16.969972], [7.941347, 1.324144, 16.592407], [-0.857657, 4.981655, 14.739189], [6.558206, 2.545563, 14.357987], [8.033143, 0.913542, 12.512652], [-0.691598, 3.764819, 12.131019], [6.648761, 2.135738, 10.285225], [0.849115, 4.989409, 9.885075], [-0.622744, 3.370466, 8.027623]]}, "relaxed_by_dft_angstrom": {"symbols": ["Ti", "Ti", "Ti", "Ti", "Ti", "Ti", "Ti", "Ti", "Ti", "Ti", "Ti", "Ti", "Ti", "Ti", "Ti", "Ti", "Ti", "Ti", "Ti", "Ti", "Ti", "Ti", "Ti", "Ti", "Ti", "Ti", "Ti", "Ti", "Ti", "Ti", "Ti", "Ti", "Ti", "Ti", "Ti", "Ir", "Ti", "Ti", "Ti", "Ti", "Ti", "Ti", "Ti", "Ti", "Ti", "Ti", "Ti", "Ti", "Ti", "Ti", "Ti", "Ti", "Ti", "Ti", "Ti", "Ti", "Ti", "Ti", "Ti", "Ti", "Ti", "Ti", "Ti", "Ti", "Ti", "Ti", "Ti", "Ti", "Ti", "Ti", "Ti", "Ti", "Ti", "Ti", "Ti", "Ti", "Ti", "Ti", "Ti", "Ti", "Ti", "Ti", "Ti", "Ti"], "cell": [[8.8053, 0.0, 0.0], [-1.46755, 5.287906, 0.0], [-0.073378, 0.969449, 31.313173]], "positions": [[3.272657, 5.383156, 23.66543], [3.238233, 1.681807, 25.563218], [1.720376, 4.196048, 25.859142], [0.201808, 2.943521, 27.957228], [3.145845, 5.71003, 27.937468], [1.631572, 4.147962, 30.281424], [0.240625, 1.688745, 30.171727], [3.248537, 4.533805, 1.073391], [2.546289, 1.83894, 1.469042], [0.947541, 0.56463, 3.51244], [4.049382, 3.298998, 3.343325], [2.440571, 2.126906, 5.443075], [3.851875, 4.591911, 5.824331], [0.888553, 0.913201, 7.652722], [1.856759, 2.923868, 23.312571], [0.400139, 1.319088, 21.422239], [3.400524, 4.153706, 21.078362], [1.940304, 2.536151, 19.198147], [2.009591, 5.38168, 18.834786], [3.47749, 3.758406, 16.964106], [2.080211, 1.315703, 16.599698], [2.082394, 4.978794, 14.731294], [0.68526, 2.536732, 14.37006], [2.15452, 0.91063, 12.498568], [2.220717, 3.755344, 12.128515], [0.753097, 2.129023, 10.259314], [3.760772, 4.978402, 9.901461], [2.300601, 3.353025, 8.034073], [6.197503, 5.379042, 23.664126], [6.202506, 1.664919, 25.577057], [4.663828, 4.15788, 25.914921], [3.088903, 2.923155, 28.01783], [6.167138, 5.66109, 27.932648], [4.564237, 4.149097, 30.00595], [3.287091, 1.615296, 30.33925], [6.107948, 4.599598, 1.105126], [5.411969, 2.093456, 1.213458], [3.92923, 0.49807, 3.583253], [7.046478, 3.397528, 3.167427], [5.396274, 2.11031, 5.47519], [6.743419, 4.581813, 5.748762], [3.825978, 0.901962, 7.669049], [4.796606, 2.913738, 23.337167], [3.339788, 1.318492, 21.428008], [6.332421, 4.152956, 21.077285], [4.874214, 2.538893, 19.195818], [4.941325, 5.381767, 18.832182], [6.413413, 3.758268, 16.963652], [5.013197, 1.316466, 16.597904], [5.018929, 4.978793, 14.735251], [3.619137, 2.537853, 14.363037], [5.089703, 0.90815, 12.503024], [5.158715, 3.756841, 12.134994], [3.695992, 2.132707, 10.267418], [6.699215, 4.969748, 9.917787], [5.239441, 3.350265, 8.047316], [0.333071, 5.389454, 23.634833], [0.34105, 1.664225, 25.552746], [-1.19184, 4.171727, 25.861643], [6.124829, 2.868605, 28.035879], [0.248493, 5.681677, 28.042008], [-1.427889, 4.208284, 30.293399], [6.289668, 1.560343, 30.432097], [0.187061, 4.605708, 0.981275], [8.414325, 1.773667, 1.28158], [6.729793, 0.572443, 3.370692], [1.083056, 3.39614, 3.263295], [8.28939, 2.105812, 5.424542], [0.872738, 4.577834, 5.805789], [6.785095, 0.898255, 7.692911], [7.730988, 2.909973, 23.311294], [6.266694, 1.315694, 21.426144], [0.463752, 4.15611, 21.061324], [7.806134, 2.53833, 19.198661], [-0.932774, 5.381404, 18.830192], [0.545081, 3.758419, 16.969489], [7.948775, 1.317563, 16.599116], [-0.850784, 4.978603, 14.738219], [6.553126, 2.537608, 14.364511], [8.028566, 0.911416, 12.508335], [-0.707551, 3.757076, 12.138852], [6.637027, 2.129421, 10.279413], [0.826293, 4.975179, 9.89529], [-0.650523, 3.36458, 8.012428]]}}, {"cell": "clean Σ7(0001) twist boundary", "k_mesh": [5, 5, 1], "energy_eV": -210364.32520815844, "stress_GPa": [[0.4088, 0.0046, 0.0438], [0.0046, 0.4026, -0.0083], [0.0438, -0.0083, -0.0734]], "total_site_moment_bohr_magnetons": 0.0, "start_made_by": "relaxation in the learned potential PET-MAD", "start_angstrom": {"symbols": ["Ti", "Ti", "Ti", "Ti", "Ti", "Ti", "Ti", "Ti", "Ti", "Ti", "Ti", "Ti", "Ti", "Ti", "Ti", "Ti", "Ti", "Ti", "Ti", "Ti", "Ti", "Ti", "Ti", "Ti", "Ti", "Ti", "Ti", "Ti", "Ti", "Ti", "Ti", "Ti", "Ti", "Ti", "Ti", "Ti", "Ti", "Ti", "Ti", "Ti", "Ti", "Ti", "Ti", "Ti", "Ti", "Ti", "Ti", "Ti", "Ti", "Ti", "Ti", "Ti", "Ti", "Ti", "Ti", "Ti", "Ti", "Ti", "Ti", "Ti", "Ti", "Ti", "Ti", "Ti", "Ti", "Ti", "Ti", "Ti", "Ti", "Ti", "Ti", "Ti", "Ti", "Ti", "Ti", "Ti", "Ti", "Ti", "Ti", "Ti", "Ti", "Ti", "Ti", "Ti"], "cell": [[7.33775, 2.541871, 0.0], [1.46755, 7.625613, 0.0], [-0.807153, 4.109358, 27.962689]], "positions": [[0.026623, 4.550749, 22.176398], [5.825414, 6.242931, 24.492771], [1.443164, 7.153359, 22.154396], [-0.039264, 6.23098, 24.472934], [2.839313, 9.519885, 22.172895], [1.373653, 8.772107, 24.494245], [2.772875, 4.527202, 22.146873], [2.87773, 11.276286, 24.491378], [4.385766, 6.988224, 22.151148], [2.867953, 6.221687, 24.470263], [5.801226, 9.612466, 22.259482], [4.328165, 8.735731, 24.47146], [7.204472, 12.22364, 22.175711], [5.783534, 11.327519, 24.471704], [-0.05712, 4.52746, 26.816563], [8.087363, 9.731562, 1.180415], [1.414667, 7.071048, 26.822029], [0.752149, 2.10999, 1.174958], [2.874695, 9.606024, 26.821847], [2.220345, 4.650887, 1.187647], [4.339095, 12.153985, 26.8162], [3.68633, 7.198532, 1.180938], [4.343913, 7.060491, 26.81604], [3.691148, 2.105037, 1.180778], [5.809898, 9.608135, 26.809331], [5.155548, 4.652999, 1.175131], [7.278094, 12.149033, 26.82202], [6.615577, 7.187975, 1.174949], [2.20483, 8.016091, 3.504207], [8.003621, 9.708273, 5.82058], [2.246709, 2.931503, 3.525274], [0.825771, 2.035382, 5.821267], [3.702078, 5.523291, 3.525518], [2.229017, 4.646557, 5.737496], [5.16229, 8.037336, 3.526715], [3.644477, 7.270799, 5.84583], [5.152513, 2.982736, 3.5056], [5.257368, 9.73182, 5.850105], [6.65659, 5.486916, 3.502733], [5.19093, 4.739137, 5.824083], [8.069507, 8.028043, 3.524044], [6.587079, 7.105664, 5.842582], [1.187914, 5.883676, 19.805427], [6.852117, 8.249996, 17.506863], [4.00826, 4.930708, 19.802612], [2.271343, 4.645324, 17.484077], [0.864103, 8.848567, 19.831449], [6.462654, 11.196822, 17.506618], [3.422934, 7.851151, 19.801925], [1.804136, 7.528878, 17.486944], [6.150036, 6.64869, 19.827175], [4.536603, 6.490963, 17.485551], [3.073543, 10.793614, 19.823926], [-0.062819, 2.831692, 17.508059], [5.809677, 9.610839, 19.71884], [4.107738, 9.386911, 17.505388], [1.18703, 5.976793, 15.156475], [6.843214, 8.282229, 12.840503], [3.912207, 4.888755, 15.156302], [2.230226, 4.648986, 12.827987], [8.110665, 11.428146, 15.162122], [6.428339, 11.178031, 12.840684], [3.492051, 7.798444, 15.161759], [1.814521, 7.558761, 12.834696], [6.215722, 6.700261, 15.162282], [4.538192, 6.460579, 12.835219], [1.601905, 3.080992, 15.156294], [-0.080422, 2.830876, 12.834856], [5.800017, 9.610037, 15.168991], [4.118037, 9.370268, 12.840676], [1.178126, 6.009026, 10.490115], [6.842329, 8.375347, 8.191551], [3.922505, 4.872112, 10.49159], [2.220566, 4.648183, 8.278138], [8.093062, 11.42733, 10.488919], [4.9567, 3.465408, 8.173052], [3.493641, 7.768059, 10.511427], [1.880207, 7.610332, 8.169803], [6.226108, 6.730145, 10.510034], [4.607309, 6.407872, 8.195053], [1.567589, 3.0622, 10.49036], [7.16614, 5.410455, 8.165529], [5.7589, 9.613698, 10.512901], [4.021983, 9.328314, 8.194366]]}, "relaxed_by_dft_angstrom": {"symbols": ["Ti", "Ti", "Ti", "Ti", "Ti", "Ti", "Ti", "Ti", "Ti", "Ti", "Ti", "Ti", "Ti", "Ti", "Ti", "Ti", "Ti", "Ti", "Ti", "Ti", "Ti", "Ti", "Ti", "Ti", "Ti", "Ti", "Ti", "Ti", "Ti", "Ti", "Ti", "Ti", "Ti", "Ti", "Ti", "Ti", "Ti", "Ti", "Ti", "Ti", "Ti", "Ti", "Ti", "Ti", "Ti", "Ti", "Ti", "Ti", "Ti", "Ti", "Ti", "Ti", "Ti", "Ti", "Ti", "Ti", "Ti", "Ti", "Ti", "Ti", "Ti", "Ti", "Ti", "Ti", "Ti", "Ti", "Ti", "Ti", "Ti", "Ti", "Ti", "Ti", "Ti", "Ti", "Ti", "Ti", "Ti", "Ti", "Ti", "Ti", "Ti", "Ti", "Ti", "Ti"], "cell": [[7.33775, 2.541871, 0.0], [1.46755, 7.625613, 0.0], [-0.807153, 4.109358, 27.962689]], "positions": [[0.007538, 4.531087, 22.194856], [5.830472, 6.239214, 24.503041], [1.451933, 7.139139, 22.212168], [-0.025719, 6.205534, 24.46635], [2.840224, 9.545436, 22.193443], [1.378052, 8.770845, 24.504069], [2.784829, 4.533236, 22.210653], [2.882158, 11.272352, 24.502992], [4.376082, 6.989799, 22.211891], [2.869798, 6.218972, 24.490351], [5.806058, 9.609981, 22.290383], [4.308313, 8.737464, 24.465899], [7.233891, 12.211301, 22.194242], [5.804477, 11.345759, 24.466899], [-0.050602, 4.526741, 26.825124], [8.080845, 9.732282, 1.171854], [1.408092, 7.073894, 26.839852], [0.749481, 2.105907, 1.159146], [2.868053, 9.599207, 26.83786], [2.221505, 4.652288, 1.194995], [4.342495, 12.149384, 26.834923], [3.684075, 7.195319, 1.170644], [4.346168, 7.063703, 26.826334], [3.687748, 2.109639, 1.162055], [5.808738, 9.606734, 26.801983], [5.16219, 4.659815, 1.159118], [7.280762, 12.153115, 26.837832], [6.622151, 7.185128, 1.157126], [2.199771, 8.019809, 3.493937], [8.022705, 9.727936, 5.802122], [2.225766, 2.913264, 3.530079], [0.796352, 2.047722, 5.802736], [3.72193, 5.521559, 3.531079], [2.224185, 4.649041, 5.706595], [5.160445, 8.040051, 3.506627], [3.654161, 7.269223, 5.785087], [5.148085, 2.986671, 3.493986], [5.245414, 9.725786, 5.786325], [6.652191, 5.488178, 3.492909], [5.190019, 4.713587, 5.803535], [8.055962, 8.053489, 3.530628], [6.578311, 7.119883, 5.78481], [1.196551, 5.907739, 19.784879], [6.871194, 8.244237, 17.512423], [3.976363, 4.930169, 19.78408], [2.26679, 4.645786, 17.474254], [0.855242, 8.858607, 19.767669], [6.449977, 11.221532, 17.511423], [3.433357, 7.825809, 19.783466], [1.798564, 7.526868, 17.47533], [6.159613, 6.646559, 19.766432], [4.530526, 6.489388, 17.475281], [3.060123, 10.783664, 19.766154], [-0.06554, 2.829856, 17.487971], [5.804268, 9.610326, 19.68794], [4.085717, 9.368309, 17.511972], [1.190667, 5.967999, 15.140462], [6.839576, 8.291023, 12.856516], [3.911244, 4.893536, 15.140491], [2.229669, 4.650717, 12.820639], [8.1058, 11.425136, 15.143399], [6.421177, 11.177827, 12.858508], [3.485732, 7.800195, 15.153199], [1.815423, 7.554941, 12.844989], [6.21482, 6.704081, 15.151989], [4.544511, 6.458828, 12.843779], [1.609066, 3.081195, 15.13847], [-0.075557, 2.833887, 12.853579], [5.800575, 9.608305, 15.176339], [4.118999, 9.365486, 12.856487], [1.159049, 6.014785, 10.484555], [6.833692, 8.351283, 8.212099], [3.944527, 4.890713, 10.485006], [2.225975, 4.648697, 8.309038], [8.095783, 11.429166, 10.509007], [4.970121, 3.475358, 8.230824], [3.499718, 7.769634, 10.521697], [1.87063, 7.612464, 8.230546], [6.23168, 6.732154, 10.521648], [4.596886, 6.433213, 8.213512], [1.580266, 3.03749, 10.485555], [7.175001, 5.400415, 8.229309], [5.763454, 9.613237, 10.522724], [4.05388, 9.328853, 8.212898]]}}, {"cell": "Σ7(0001) twist boundary with one Ir", "site": "in place of one Ti, 0.2 Å from site 3, with like sites only 2.95 Å apart, 12 neighbours at 2.55–3.14 Å and the next at 3.86", "energy_from_the_grain_eV": -0.476, "k_mesh": [5, 5, 1], "energy_eV": -219810.51688962418, "stress_GPa": [[0.8603, -0.1051, -0.1368], [-0.1051, 0.9526, 0.0258], [-0.1368, 0.0258, 0.4658]], "total_site_moment_bohr_magnetons": 0.0, "start_made_by": "relaxation in the learned potential PET-MAD", "start_angstrom": {"symbols": ["Ti", "Ti", "Ti", "Ti", "Ti", "Ti", "Ti", "Ti", "Ti", "Ti", "Ti", "Ti", "Ti", "Ti", "Ti", "Ti", "Ti", "Ti", "Ti", "Ti", "Ti", "Ti", "Ti", "Ti", "Ti", "Ti", "Ti", "Ti", "Ti", "Ti", "Ti", "Ti", "Ti", "Ti", "Ti", "Ti", "Ti", "Ti", "Ti", "Ti", "Ti", "Ti", "Ti", "Ti", "Ti", "Ti", "Ti", "Ti", "Ir", "Ti", "Ti", "Ti", "Ti", "Ti", "Ti", "Ti", "Ti", "Ti", "Ti", "Ti", "Ti", "Ti", "Ti", "Ti", "Ti", "Ti", "Ti", "Ti", "Ti", "Ti", "Ti", "Ti", "Ti", "Ti", "Ti", "Ti", "Ti", "Ti", "Ti", "Ti", "Ti", "Ti", "Ti", "Ti"], "cell": [[7.33775, 2.541871, 0.0], [1.46755, 7.625613, 0.0], [-0.807153, 4.109358, 27.962689]], "positions": [[-0.034215, 4.540241, 22.140571], [5.773769, 6.27715, 24.456676], [1.416207, 7.127854, 22.219557], [-0.02486, 6.202257, 24.466206], [2.823377, 9.566955, 22.195254], [1.344329, 8.785193, 24.486092], [2.770495, 4.473613, 22.25781], [2.826471, 11.276405, 24.49068], [4.307598, 7.069409, 22.019385], [2.861287, 6.248283, 24.453697], [5.850227, 9.637673, 22.334008], [4.271846, 8.752149, 24.433936], [7.177013, 12.251086, 22.196292], [5.785038, 11.350732, 24.486394], [-0.079865, 4.527138, 26.820234], [8.061931, 9.74071, 1.167003], [1.388933, 7.085894, 26.832573], [0.735218, 2.113879, 1.157504], [2.854107, 9.606524, 26.832497], [2.202593, 4.663529, 1.190218], [4.312493, 12.166545, 26.828188], [3.668976, 7.20414, 1.165365], [4.322585, 7.074822, 26.797577], [3.672276, 2.120672, 1.155972], [5.787154, 9.611089, 26.8017], [5.147807, 4.665428, 1.155095], [7.261596, 12.1713, 26.827555], [6.604972, 7.193432, 1.15463], [2.190493, 8.022057, 3.494654], [8.023477, 9.731373, 5.812557], [2.216964, 2.915887, 3.531325], [0.796039, 2.045214, 5.80815], [3.711395, 5.522129, 3.52999], [2.216709, 4.648034, 5.710164], [5.151171, 8.042677, 3.507801], [3.653284, 7.261041, 5.788359], [5.141243, 2.988929, 3.492377], [5.243254, 9.727075, 5.785485], [6.643548, 5.492661, 3.496794], [5.184521, 4.713216, 5.804365], [8.044197, 8.0571, 3.532908], [6.570673, 7.117657, 5.800995], [1.19658, 5.920457, 19.774302], [6.943502, 8.280938, 17.504452], [3.883053, 4.966868, 19.809406], [2.280083, 4.571772, 17.490352], [0.801682, 8.896089, 19.79288], [6.478535, 11.200943, 17.559136], [3.302374, 7.859921, 19.786816], [1.917227, 7.536405, 17.557163], [6.139247, 6.722889, 19.693895], [4.542992, 6.486393, 17.481659], [3.02137, 10.771422, 19.781331], [-0.061448, 2.835188, 17.493251], [5.788325, 9.590937, 19.743308], [4.160413, 9.30008, 17.556919], [1.251016, 5.966725, 15.16832], [6.88133, 8.28047, 12.877948], [3.962477, 4.878824, 15.166674], [2.266997, 4.632055, 12.847524], [8.137583, 11.389611, 15.182347], [6.460231, 11.167314, 12.878673], [3.528971, 7.792197, 15.207993], [1.852123, 7.541337, 12.871175], [6.255032, 6.696656, 15.166789], [4.579224, 6.446899, 12.860148], [1.644626, 3.050929, 15.16472], [-0.04084, 2.816171, 12.876826], [5.82408, 9.611727, 15.196323], [4.155092, 9.35191, 12.871977], [1.194919, 6.00068, 10.505332], [6.867442, 8.341136, 8.232025], [3.978315, 4.881177, 10.498813], [2.259317, 4.638564, 8.320803], [8.127641, 11.416457, 10.525671], [5.002103, 3.461194, 8.233491], [3.531064, 7.761347, 10.540124], [1.895959, 7.597155, 8.24789], [6.262366, 6.722362, 10.541234], [4.625026, 6.429491, 8.218565], [1.612299, 3.028494, 10.500974], [7.202149, 5.392997, 8.249354], [5.795807, 9.603382, 10.536241], [4.080266, 9.317876, 8.223558]]}, "relaxed_by_dft_angstrom": {"symbols": ["Ti", "Ti", "Ti", "Ti", "Ti", "Ti", "Ti", "Ti", "Ti", "Ti", "Ti", "Ti", "Ti", "Ti", "Ti", "Ti", "Ti", "Ti", "Ti", "Ti", "Ti", "Ti", "Ti", "Ti", "Ti", "Ti", "Ti", "Ti", "Ti", "Ti", "Ti", "Ti", "Ti", "Ti", "Ti", "Ti", "Ti", "Ti", "Ti", "Ti", "Ti", "Ti", "Ti", "Ti", "Ti", "Ti", "Ti", "Ti", "Ir", "Ti", "Ti", "Ti", "Ti", "Ti", "Ti", "Ti", "Ti", "Ti", "Ti", "Ti", "Ti", "Ti", "Ti", "Ti", "Ti", "Ti", "Ti", "Ti", "Ti", "Ti", "Ti", "Ti", "Ti", "Ti", "Ti", "Ti", "Ti", "Ti", "Ti", "Ti", "Ti", "Ti", "Ti", "Ti"], "cell": [[7.33775, 2.541871, 0.0], [1.46755, 7.625613, 0.0], [-0.807153, 4.109358, 27.962689]], "positions": [[0.025522, 4.528221, 22.075258], [5.805423, 6.281024, 24.433152], [1.480977, 7.105549, 22.174513], [0.053547, 6.174603, 24.473858], [2.896104, 9.55401, 22.183522], [1.398914, 8.75423, 24.485952], [2.875355, 4.445154, 22.35505], [2.839679, 11.251618, 24.490132], [4.354553, 7.07953, 21.904814], [2.933379, 6.274177, 24.426975], [5.967227, 9.627991, 22.31846], [4.344603, 8.739067, 24.403609], [7.206841, 12.250936, 22.255657], [5.842692, 11.298953, 24.540486], [-0.056325, 4.507495, 26.813697], [8.079109, 9.732804, 1.159328], [1.424601, 7.074205, 26.825659], [0.759293, 2.100139, 1.159909], [2.900826, 9.590451, 26.830809], [2.220889, 4.652212, 1.186075], [4.329558, 12.160241, 26.833258], [3.684535, 7.190476, 1.16423], [4.357245, 7.059582, 26.787924], [3.69195, 2.110879, 1.148831], [5.830535, 9.581433, 26.807851], [5.166895, 4.653057, 1.149461], [7.309167, 12.166864, 26.829566], [6.621261, 7.1849, 1.146595], [2.195764, 8.018529, 3.496546], [8.021061, 9.72547, 5.810915], [2.222252, 2.913299, 3.530776], [0.790243, 2.045806, 5.81298], [3.713691, 5.517141, 3.530866], [2.213751, 4.645102, 5.712884], [5.157784, 8.03442, 3.513233], [3.650138, 7.262512, 5.78854], [5.147849, 2.984055, 3.492441], [5.23856, 9.722874, 5.781899], [6.649133, 5.491718, 3.498501], [5.179431, 4.709827, 5.803244], [8.049305, 8.049897, 3.529369], [6.569342, 7.119156, 5.797118], [1.145851, 5.909301, 19.73037], [6.883506, 8.333747, 17.456341], [3.815104, 4.898105, 19.898388], [2.236482, 4.56106, 17.485757], [0.732735, 8.921443, 19.875449], [6.427074, 11.238827, 17.589232], [3.251259, 7.939616, 19.774974], [1.835923, 7.614113, 17.539468], [6.155938, 6.74044, 19.653014], [4.3802, 6.471602, 17.56998], [2.972812, 10.738467, 19.769353], [-0.087762, 2.809436, 17.499151], [5.779217, 9.568555, 19.745735], [4.194314, 9.301559, 17.485225], [1.229106, 5.973476, 15.173839], [6.858971, 8.279434, 12.890235], [3.928394, 4.892179, 15.190779], [2.25321, 4.642901, 12.847998], [8.098743, 11.402561, 15.180451], [6.438232, 11.187694, 12.864492], [3.499973, 7.79703, 15.220059], [1.826244, 7.552554, 12.87247], [6.179888, 6.710562, 15.218417], [4.555555, 6.462866, 12.875972], [1.598079, 3.065052, 15.166299], [-0.074364, 2.84335, 12.888448], [5.803632, 9.656582, 15.170324], [4.119806, 9.362995, 12.859818], [1.179692, 6.008373, 10.508631], [6.858331, 8.345916, 8.229363], [3.962627, 4.889342, 10.503418], [2.249339, 4.64745, 8.320305], [8.122509, 11.426466, 10.523981], [4.992749, 3.471747, 8.242065], [3.515357, 7.764529, 10.540079], [1.884048, 7.608182, 8.244055], [6.246026, 6.72911, 10.545746], [4.613871, 6.433813, 8.224002], [1.599956, 3.041357, 10.502699], [7.197433, 5.397409, 8.253106], [5.786447, 9.607168, 10.537799], [4.07371, 9.328617, 8.223744]]}}, {"cell": "Σ7(0001) twist boundary with one Ir", "site": "in place of one Ti, 0.2 Å from site 2, with like sites only 2.93 Å apart, 12 neighbours at 2.53–3.13 Å and the next at 3.75", "energy_from_the_grain_eV": -0.411, "k_mesh": [5, 5, 1], "energy_eV": -219810.4504964994, "stress_GPa": [[0.7938, -0.0436, 0.2328], [-0.0436, 1.0449, 0.1403], [0.2328, 0.1403, 0.538]], "total_site_moment_bohr_magnetons": 0.0, "start_made_by": "relaxation in the learned potential PET-MAD", "start_angstrom": {"symbols": ["Ti", "Ti", "Ti", "Ti", "Ti", "Ti", "Ti", "Ti", "Ti", "Ti", "Ti", "Ti", "Ti", "Ti", "Ti", "Ti", "Ti", "Ti", "Ti", "Ti", "Ti", "Ti", "Ti", "Ti", "Ti", "Ti", "Ti", "Ti", "Ti", "Ti", "Ti", "Ti", "Ti", "Ti", "Ti", "Ti", "Ti", "Ti", "Ti", "Ti", "Ti", "Ti", "Ti", "Ti", "Ti", "Ti", "Ti", "Ti", "Ti", "Ti", "Ti", "Ti", "Ti", "Ti", "Ti", "Ti", "Ti", "Ti", "Ti", "Ti", "Ti", "Ti", "Ti", "Ti", "Ti", "Ti", "Ti", "Ti", "Ti", "Ti", "Ti", "Ti", "Ti", "Ti", "Ti", "Ir", "Ti", "Ti", "Ti", "Ti", "Ti", "Ti", "Ti", "Ti"], "cell": [[7.33775, 2.541871, 0.0], [1.46755, 7.625613, 0.0], [-0.807153, 4.109358, 27.962689]], "positions": [[-0.009883, 4.5332, 22.202866], [5.801636, 6.238459, 24.511813], [1.43158, 7.140625, 22.229329], [-0.053652, 6.204301, 24.478696], [2.818342, 9.549638, 22.191], [1.353953, 8.77172, 24.5199], [2.772742, 4.531996, 22.218176], [2.856362, 11.271976, 24.514927], [4.359058, 6.982427, 22.203067], [2.844654, 6.217081, 24.50335], [5.783567, 9.607914, 22.297165], [4.280021, 8.733549, 24.47646], [7.213038, 12.207976, 22.207629], [5.777861, 11.338956, 24.482913], [-0.081029, 4.51668, 26.840885], [8.036686, 9.719686, 1.182491], [1.375366, 7.064197, 26.857198], [0.707112, 2.096523, 1.18401], [2.840508, 9.592413, 26.853185], [2.192943, 4.649924, 1.212356], [4.314383, 12.142688, 26.855023], [3.650925, 7.181012, 1.194048], [4.31204, 7.058875, 26.842336], [3.654085, 2.095696, 1.187458], [5.775748, 9.594734, 26.823675], [5.126709, 4.645969, 1.203259], [7.24759, 12.142879, 26.855537], [6.584155, 7.160518, 1.187452], [2.170911, 7.980751, 3.504041], [8.01583, 9.7198, 5.774703], [2.188841, 2.893681, 3.536414], [0.850014, 2.01962, 5.793192], [3.703465, 5.497975, 3.572056], [2.084905, 4.656112, 5.681085], [5.104043, 8.040857, 3.546419], [3.632904, 7.213979, 5.828226], [5.107645, 2.974365, 3.547255], [5.25169, 9.728166, 5.856043], [6.595288, 5.448294, 3.548247], [5.119887, 4.603925, 6.018882], [7.997105, 8.029734, 3.534823], [6.490887, 7.082904, 5.817938], [1.21184, 5.931872, 19.783994], [6.887992, 8.274386, 17.506761], [3.983748, 4.956381, 19.789232], [2.27811, 4.677999, 17.467695], [0.871868, 8.885833, 19.778446], [6.463715, 11.251662, 17.504795], [3.447597, 7.857119, 19.771322], [1.813105, 7.559846, 17.470995], [6.173559, 6.669958, 19.756477], [4.546243, 6.518515, 17.468425], [3.079946, 10.799196, 19.758753], [-0.051562, 2.856558, 17.480396], [5.822417, 9.635847, 19.684965], [4.107829, 9.399493, 17.501392], [1.214267, 6.01026, 15.125258], [6.862694, 8.353341, 12.821724], [3.932823, 4.926677, 15.140823], [2.248975, 4.686494, 12.812542], [8.123878, 11.465129, 15.133139], [6.450688, 11.207883, 12.805902], [3.508191, 7.842195, 15.14095], [1.850473, 7.600388, 12.82783], [6.246629, 6.747605, 15.138058], [4.562685, 6.486398, 12.852144], [1.63442, 3.11069, 15.127568], [-0.045201, 2.865443, 12.836005], [5.82615, 9.643965, 15.150525], [4.179967, 9.397538, 12.824806], [1.250672, 5.975451, 10.464622], [6.988009, 8.260478, 8.181211], [4.002605, 4.928045, 10.517719], [2.487562, 4.457653, 8.247021], [8.103821, 11.485558, 10.491648], [5.052455, 3.369457, 8.249676], [3.540399, 7.816523, 10.531498], [1.874245, 7.517363, 8.255517], [6.261649, 6.808277, 10.53853], [4.679169, 6.426645, 8.251861], [1.598116, 3.061583, 10.480394], [7.232086, 5.370977, 8.226625], [5.832526, 9.737729, 10.366801], [4.046585, 9.228422, 8.21538]]}, "relaxed_by_dft_angstrom": {"symbols": ["Ti", "Ti", "Ti", "Ti", "Ti", "Ti", "Ti", "Ti", "Ti", "Ti", "Ti", "Ti", "Ti", "Ti", "Ti", "Ti", "Ti", "Ti", "Ti", "Ti", "Ti", "Ti", "Ti", "Ti", "Ti", "Ti", "Ti", "Ti", "Ti", "Ti", "Ti", "Ti", "Ti", "Ti", "Ti", "Ti", "Ti", "Ti", "Ti", "Ti", "Ti", "Ti", "Ti", "Ti", "Ti", "Ti", "Ti", "Ti", "Ti", "Ti", "Ti", "Ti", "Ti", "Ti", "Ti", "Ti", "Ti", "Ti", "Ti", "Ti", "Ti", "Ti", "Ti", "Ti", "Ti", "Ti", "Ti", "Ti", "Ti", "Ti", "Ti", "Ti", "Ti", "Ti", "Ti", "Ir", "Ti", "Ti", "Ti", "Ti", "Ti", "Ti", "Ti", "Ti"], "cell": [[7.33775, 2.541871, 0.0], [1.46755, 7.625613, 0.0], [-0.807153, 4.109358, 27.962689]], "positions": [[0.009782, 4.539567, 22.199398], [5.838377, 6.249673, 24.514684], [1.457426, 7.141861, 22.221489], [-0.020659, 6.217664, 24.479224], [2.847308, 9.552619, 22.200478], [1.386553, 8.782947, 24.514485], [2.789463, 4.541, 22.219561], [2.890424, 11.286678, 24.515234], [4.37856, 6.998273, 22.224792], [2.878925, 6.229126, 24.499674], [5.811812, 9.617863, 22.296147], [4.317277, 8.749534, 24.477956], [7.240372, 12.216202, 22.197292], [5.812174, 11.35535, 24.479612], [-0.031456, 4.547422, 26.849922], [8.109397, 9.769341, 1.191587], [1.427082, 7.095476, 26.860724], [0.777341, 2.145948, 1.181567], [2.888364, 9.625026, 26.856087], [2.261212, 4.692887, 1.212776], [4.360945, 12.170675, 26.85979], [3.720983, 7.226015, 1.20627], [4.363476, 7.086765, 26.852458], [3.717526, 2.135799, 1.193298], [5.82507, 9.627544, 26.823526], [5.184312, 4.686159, 1.190982], [7.295225, 12.173029, 26.858825], [6.642484, 7.21302, 1.188296], [2.259438, 8.053181, 3.525646], [8.069947, 9.783172, 5.790498], [2.289678, 2.985806, 3.546649], [0.914513, 2.125668, 5.775513], [3.77196, 5.580785, 3.578217], [2.238668, 4.740283, 5.746213], [5.183849, 8.109699, 3.573888], [3.709502, 7.335795, 5.875514], [5.186911, 3.029375, 3.539371], [5.310452, 9.804286, 5.921248], [6.675096, 5.521315, 3.517421], [5.225529, 4.715188, 5.930717], [8.103413, 8.074013, 3.545903], [6.617848, 7.167222, 5.80496], [1.193318, 5.903135, 19.787647], [6.864665, 8.23492, 17.502313], [3.974772, 4.91575, 19.78049], [2.255548, 4.635433, 17.470278], [0.847738, 8.852873, 19.758774], [6.442651, 11.201964, 17.501234], [3.433306, 7.816475, 19.784228], [1.794562, 7.518514, 17.469686], [6.163216, 6.637195, 19.764792], [4.527518, 6.47532, 17.472562], [3.056892, 10.773777, 19.760809], [-0.073823, 2.817739, 17.481399], [5.801431, 9.598209, 19.687744], [4.083243, 9.359398, 17.5052], [1.177006, 5.961158, 15.126614], [6.797779, 8.267656, 12.824824], [3.901243, 4.863193, 15.139449], [2.20641, 4.612, 12.829337], [8.086626, 11.409044, 15.123698], [6.406311, 11.143861, 12.785528], [3.470645, 7.780655, 15.144319], [1.790372, 7.565636, 12.816166], [6.204337, 6.689246, 15.129486], [4.497633, 6.415181, 12.84064], [1.587345, 3.050807, 15.126196], [-0.120792, 2.797219, 12.811047], [5.787886, 9.591404, 15.154565], [4.133424, 9.338861, 12.83283], [1.168451, 5.920185, 10.534151], [6.880763, 8.355976, 8.194703], [3.906467, 4.832179, 10.504295], [2.211135, 4.51586, 8.314808], [7.976116, 11.406662, 10.406163], [4.861619, 3.412173, 8.072968], [3.473537, 7.733754, 10.533049], [1.835933, 7.473887, 8.277762], [6.18848, 6.732613, 10.503996], [4.595673, 6.366965, 8.245403], [1.486768, 2.971015, 10.513503], [7.135512, 5.367451, 8.153158], [5.762183, 9.650907, 10.427066], [3.952402, 9.279107, 8.22418]]}}, {"cell": "Σ7(0001) twist boundary with one Ir", "site": "in place of one Ti, 0.8 Å from site 1, with like sites only 2.60 Å apart, 12 neighbours at 2.52–3.31 Å and the next at 3.62", "energy_from_the_grain_eV": -0.26, "k_mesh": [5, 5, 1], "energy_eV": -219810.30541327538, "stress_GPa": [[0.718, 0.2576, -0.0921], [0.2576, 0.9243, -0.7554], [-0.0921, -0.7554, 0.3046]], "total_site_moment_bohr_magnetons": 0.0, "start_made_by": "relaxation in the learned potential PET-MAD", "start_angstrom": {"symbols": ["Ti", "Ti", "Ti", "Ti", "Ti", "Ti", "Ti", "Ti", "Ti", "Ti", "Ti", "Ti", "Ti", "Ti", "Ti", "Ti", "Ti", "Ti", "Ti", "Ti", "Ti", "Ti", "Ti", "Ti", "Ti", "Ti", "Ti", "Ti", "Ti", "Ti", "Ti", "Ti", "Ti", "Ti", "Ti", "Ti", "Ti", "Ti", "Ti", "Ti", "Ti", "Ti", "Ti", "Ti", "Ti", "Ti", "Ti", "Ti", "Ti", "Ti", "Ti", "Ti", "Ti", "Ti", "Ti", "Ti", "Ti", "Ti", "Ti", "Ti", "Ti", "Ti", "Ti", "Ti", "Ti", "Ti", "Ti", "Ti", "Ti", "Ti", "Ti", "Ti", "Ti", "Ir", "Ti", "Ti", "Ti", "Ti", "Ti", "Ti", "Ti", "Ti", "Ti", "Ti"], "cell": [[7.33775, 2.541871, 0.0], [1.46755, 7.625613, 0.0], [-0.807153, 4.109358, 27.962689]], "positions": [[0.002571, 4.368702, 22.181538], [5.801271, 6.06879, 24.497193], [1.460389, 7.013608, 22.230856], [-0.031706, 6.017904, 24.465725], [2.837309, 9.446894, 22.188375], [1.361365, 8.5973, 24.514658], [2.822083, 4.375022, 22.273528], [2.855586, 11.097331, 24.529212], [4.362127, 6.867824, 22.163165], [2.858766, 6.048729, 24.500359], [5.804263, 9.438295, 22.295411], [4.288234, 8.5626, 24.47967], [7.189355, 12.063835, 22.234074], [5.792313, 11.14416, 24.495097], [-0.078227, 4.298662, 26.836543], [8.055373, 9.446942, 1.182725], [1.376497, 6.84541, 26.845994], [0.714523, 1.82981, 1.179571], [2.845817, 9.364706, 26.853754], [2.179344, 4.369021, 1.234214], [4.315642, 11.921062, 26.858519], [3.64937, 6.901284, 1.18688], [4.320516, 6.836584, 26.839217], [3.635576, 1.834175, 1.169286], [5.781819, 9.375212, 26.82347], [5.123063, 4.381707, 1.178011], [7.257845, 11.931688, 26.853807], [6.597032, 6.924232, 1.180132], [2.166393, 7.740791, 3.504804], [8.093636, 9.374224, 5.809437], [2.190447, 2.624025, 3.554451], [0.713468, 1.823547, 5.832501], [3.626245, 5.16018, 3.577945], [2.142671, 4.221347, 6.036037], [5.08484, 7.699482, 3.512683], [3.558063, 6.821975, 5.748714], [5.13641, 2.59725, 3.504719], [5.194672, 9.306056, 5.76286], [6.584158, 5.186545, 3.507275], [5.154615, 4.229468, 5.69156], [8.053494, 7.719789, 3.584468], [6.463417, 6.857943, 5.804421], [1.188156, 6.004152, 19.745934], [6.876545, 8.413623, 17.499766], [3.948907, 5.04539, 19.813091], [2.273265, 4.792324, 17.479949], [0.893237, 8.972959, 19.789448], [6.470019, 11.390305, 17.51625], [3.471458, 7.932337, 19.758441], [1.811788, 7.685124, 17.477247], [6.162237, 6.785603, 19.708306], [4.536524, 6.635744, 17.453802], [3.064827, 10.855923, 19.801072], [-0.046531, 2.983516, 17.485777], [5.816264, 9.758272, 19.690959], [4.112729, 9.526084, 17.497751], [1.222287, 6.177655, 15.132057], [6.887876, 8.544464, 12.844932], [3.938647, 5.099681, 15.141373], [2.268597, 4.915725, 12.794322], [8.130223, 11.632346, 15.136225], [6.460715, 11.458251, 12.842785], [3.510013, 8.013594, 15.134221], [1.836804, 7.806562, 12.823603], [6.240153, 6.911706, 15.13529], [4.563091, 6.725219, 12.830768], [1.634936, 3.28647, 15.13799], [-0.030729, 3.08547, 12.844804], [5.83026, 9.822744, 15.159642], [4.159125, 9.625971, 12.835959], [1.220102, 6.256614, 10.453095], [6.852056, 8.637067, 8.202233], [3.958171, 5.183398, 10.475399], [2.319676, 5.378387, 8.308351], [8.15275, 11.740546, 10.486524], [5.020424, 3.966564, 8.289955], [3.537502, 8.146182, 10.488038], [1.868567, 8.010608, 8.212193], [6.213482, 6.996607, 10.531882], [4.638988, 6.968723, 8.211562], [1.677156, 3.413745, 10.514589], [7.411762, 5.840108, 8.255911], [5.867041, 9.901516, 10.503488], [4.153076, 9.883192, 8.207147]]}, "relaxed_by_dft_angstrom": {"symbols": ["Ti", "Ti", "Ti", "Ti", "Ti", "Ti", "Ti", "Ti", "Ti", "Ti", "Ti", "Ti", "Ti", "Ti", "Ti", "Ti", "Ti", "Ti", "Ti", "Ti", "Ti", "Ti", "Ti", "Ti", "Ti", "Ti", "Ti", "Ti", "Ti", "Ti", "Ti", "Ti", "Ti", "Ti", "Ti", "Ti", "Ti", "Ti", "Ti", "Ti", "Ti", "Ti", "Ti", "Ti", "Ti", "Ti", "Ti", "Ti", "Ti", "Ti", "Ti", "Ti", "Ti", "Ti", "Ti", "Ti", "Ti", "Ti", "Ti", "Ti", "Ti", "Ti", "Ti", "Ti", "Ti", "Ti", "Ti", "Ti", "Ti", "Ti", "Ti", "Ti", "Ti", "Ir", "Ti", "Ti", "Ti", "Ti", "Ti", "Ti", "Ti", "Ti", "Ti", "Ti"], "cell": [[7.33775, 2.541871, 0.0], [1.46755, 7.625613, 0.0], [-0.807153, 4.109358, 27.962689]], "positions": [[-0.0264, 4.318947, 22.200992], [5.779741, 6.025288, 24.49237], [1.430319, 6.935866, 22.270486], [-0.059396, 5.98478, 24.471937], [2.818047, 9.400441, 22.181691], [1.362806, 8.565524, 24.511506], [2.823854, 4.329495, 22.269711], [2.84256, 11.065939, 24.528209], [4.346851, 6.829552, 22.161975], [2.864409, 6.021003, 24.501389], [5.779702, 9.390541, 22.287995], [4.288818, 8.532938, 24.480951], [7.175875, 11.990061, 22.235988], [5.785671, 11.0931, 24.50146], [-0.086999, 4.276989, 26.841198], [8.055455, 9.441617, 1.187484], [1.367843, 6.827107, 26.851658], [0.717931, 1.832959, 1.188137], [2.844376, 9.347017, 26.860385], [2.17832, 4.366209, 1.229073], [4.307739, 11.904611, 26.849661], [3.643848, 6.894053, 1.187977], [4.312008, 6.820476, 26.84697], [3.626385, 1.824386, 1.179539], [5.76915, 9.352483, 26.845377], [5.106783, 4.368969, 1.193083], [7.25078, 11.911768, 26.857847], [6.587396, 6.924864, 1.182472], [2.166322, 7.744106, 3.497516], [8.062831, 9.355903, 5.791638], [2.199571, 2.663555, 3.560291], [0.721439, 1.810824, 5.815483], [3.585579, 5.17567, 3.606402], [2.108127, 4.244664, 6.106644], [5.071583, 7.714132, 3.518951], [3.557425, 6.841714, 5.811612], [5.124688, 2.568179, 3.506007], [5.170081, 9.331111, 5.816482], [6.583067, 5.181925, 3.501687], [5.14232, 4.238446, 5.699738], [8.066943, 7.693967, 3.579568], [6.479245, 6.832373, 5.786167], [1.215223, 6.092281, 19.743975], [6.885126, 8.456715, 17.503472], [3.972397, 5.084909, 19.822338], [2.28557, 4.830621, 17.489596], [0.89443, 9.035482, 19.763066], [6.476793, 11.41112, 17.503441], [3.501481, 7.989101, 19.735336], [1.836762, 7.728133, 17.475424], [6.195307, 6.847202, 19.715039], [4.557353, 6.662189, 17.448683], [3.081335, 10.902225, 19.802437], [-0.024014, 3.017198, 17.486211], [5.826505, 9.816405, 19.69411], [4.13616, 9.569779, 17.487267], [1.227474, 6.198278, 15.13998], [6.894637, 8.536852, 12.834046], [3.945132, 5.118808, 15.144835], [2.258171, 4.914914, 12.799894], [8.137063, 11.649879, 15.137346], [6.484442, 11.453293, 12.832592], [3.522845, 8.037871, 15.115959], [1.846056, 7.813358, 12.819467], [6.250339, 6.927658, 15.136522], [4.565676, 6.73666, 12.826064], [1.647343, 3.304651, 15.136867], [-0.020561, 3.082362, 12.835375], [5.835133, 9.840037, 15.138138], [4.161009, 9.651585, 12.80195], [1.243679, 6.266102, 10.470322], [6.885518, 8.63155, 8.178522], [3.930341, 5.129207, 10.51687], [2.405974, 5.451853, 8.297137], [8.181249, 11.747765, 10.461619], [5.013318, 3.921335, 8.272044], [3.513464, 8.122647, 10.467642], [1.884458, 8.013141, 8.136604], [6.227021, 6.968626, 10.555575], [4.653549, 6.958797, 8.238412], [1.633752, 3.468779, 10.488131], [7.358169, 5.836196, 8.183532], [5.870983, 9.868888, 10.49653], [4.133064, 9.876573, 8.226916]]}}], "run_times": ["r²SCAN lattice constants in the DFT code (2 atoms): 86 s on 16 vCPUs (Intel Xeon).", "r²SCAN equation of state in the DFT code (2 atoms): 23 s on 16 vCPUs (Intel Xeon).", "vibrations with the learned potential PET-MAD (96 atoms): 45 s on 16 vCPUs (AMD EPYC).", "search for sites, and vibrations, with the learned potential PET-MAD, 4 runs (84 to 112 atoms): 94 to 638 s each on 16 vCPUs (AMD EPYC, Intel Xeon).", "r²SCAN relaxation, 15 runs (84 to 113 atoms): 31 to 1,965 s each on 16 vCPUs (AMD EPYC, Intel Xeon).", "search for the boundary's structure with the learned potential PET-MAD, 3 runs (84 to 112 atoms): 113 to 236 s each on 16 vCPUs (AMD EPYC, Intel Xeon)."]}